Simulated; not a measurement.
{"material": "Ni₂Ge on AlGaSb₂(001)", "family": "semiconductors under one contact", "design": {"semiconductor": "AlGaSb2", "face": "(001)", "contact": "Ni2Ge"}, "name": "Ni₂Ge on AlGaSb₂(001)", "semiconductor": "AlGaSb2", "semiconductor_face": "(001)", "contact": "Ni2Ge", "contact_structure": "Co₂Si type", "contact_space_group": "Pnma", "spin": "none, so any magnetic order is left out", "terminating_element": null, "segregated_element": null, "method": "Periodic cells of alternating semiconductor and contact, each with two interfaces and its own orientation of the contact, which takes the strain. The learned potential PET-MAD chose each cell's endings and arrangement. Our DFT code then relaxed all but the semiconductor's middle in r²SCAN (PAW, 480 eV). A barrier joins r²SCAN's Fermi level to the bulk's HSE06 band edges through the electrostatic potential in that middle, with spin–orbit coupling in the valence edge. It and the interface energy are means of the cell's two interfaces. The interface energy is against the bulk semiconductor and the strained contact, whose strain energy is the learned potential's, at the chemical potentials given, which are in the middle of any range that is left free, and against the pure element for any added atoms. That with no reservoir has each cell at the potentials that favour it least, of those that the two crystals allow with the difference between the two mixed elements held as given. A relaxation has settled once its forces are under 0.12 eV/Å and the next step promises under 0.03 eV, or once they are under 0.35 eV/Å and two steps have gained under 0.03 eV.", "check_against_measurements": {"summary": "The calculated electron barriers were compared with 84 published values, for cleanly laid metals and a few silicides on 16 semiconductors, and their difference between two semiconductors under one contact was 0.42 eV off (root mean square), or 0.38 eV without two partly finished cases. Diamond, SiC, GaN and ZnO were then set aside, as their barriers had been 0.6 to 1.2 eV off in separate checks of changing the contact, and on the other eleven it was 0.30 eV off, against 0.58 eV for predicting none, with barriers that were 0.16 eV too low on average, and nearly 0.4 eV on ZnS, ZnTe and CdTe. The difference between two contacts on one III–V crystal was worse than predicting none, and so was that between two nitrides or other such compounds on Si or Ge. On Ge, counting a later comparison, six of the seven contacts that were calculated under 0.35 eV measure 0.49 to 0.60. The ordered alloys, InAs, GaSb, AlSb, AlP, BP, BAs, BeTe, CdSe, the polar faces of CdS, compound contacts on any of these but Si and Ge, hole barriers, interface energies and the effect of changing the face are unchecked.", "properties": {"electron barrier": {"bar": "missed, with an error in a change of 0.42 eV, against a bar of 0.40 and 1.50 for predicting no change, once two partly finished cases are counted", "least_change_taken_as_resolved": "0.45 eV"}}, "failed": {"a barrier's change between two contacts on one III–V crystal": "an error in a change of 0.22 eV, against a bar of 0.40 and 0.17 for predicting no change", "a barrier's change between two nitrides or other such compounds on Si or Ge": "an error in a change of 0.36 eV, against a bar of 0.40 and 0.26 for predicting no change"}}, "notes": ["every interface is clean and at 0 K; the search lets the outer 3 to 4 Å of each crystal mix, which for a reactive metal can take up most or all of the contact, as that may be only 11 Å thick", "the search is short and can miss the lowest arrangement, and the barriers have no image lowering or band bending", "the k-mesh is shifted to leave out the zone's centre, so states at a band's very edge aren't sampled; a negative barrier means that the Fermi level lies in the band, and its size is rough", "VASP supplied the band edges' small steps from the k-mesh to the true extrema, and the spin–orbit shift", "the two mixed elements' chemical potentials differ as the energies of formation of AlSb and GaSb do, or as nearly as the contact allows", "AlGaSb₂ is an ordered crystal, which stands for the alloy with equal parts", "a parent compound's calculated gap is 0.2 to 0.4 eV too narrow, so this crystal's is probably narrower than the real alloy's"], "caution": "Some of these results are doubtful; see the notes after them.", "electron_barrier_eV": 0.46, "hole_barrier_eV": 0.39, "hse06_band_gap_eV": 0.85, "interface_energy_J_per_m2": 0.87, "interface_energy_with_no_reservoir_J_per_m2": 1.06, "values_are": "means over the cells", "cells_without_a_result": 0, "barrier_standard_error_eV": 0.07, "barrier_standard_error_is": "from these cells' scatter", "chemical_potentials_against_the_elements_eV": {"Al": -0.3, "Ga": -0.23, "Sb": -0.23, "Ni": -0.19, "Ge": -0.39}, "cells": [{"contact_face": "(001)", "contact_strains_percent": [2.4, -3.9], "area_angstrom2": 114.0, "formula": "Al31Ga24Ge48Ni108Sb48", "electron_barrier_eV": 0.43, "hole_barrier_eV": 0.42, "interface_energy_J_per_m2": 0.78, "rough_electron_barriers_at_the_semiconductors_upper_and_lower_faces_from_the_field_in_its_middle_eV": [0.35, 0.5], "depth_of_the_deepest_atom_whose_bonding_differs_from_the_bulks_angstrom": 4.4, "k_mesh": [4, 2, 1], "largest_force_eV_per_angstrom": 0.04, "relaxation_settled": true, "thickest_mixed_layer_angstrom": 0.3, "contact_atoms": 156, "contact_atoms_over_3.6_angstrom_from_the_semiconductors": 106, "structure_from_the_learned_potential": {"lattice_angstrom": [[4.358, 4.358, 0.0], [-13.075, 13.075, 0.0], [3.13, -2.858, 40.941]], "species": ["Ge", "Ge", "Ge", "Ge", "Ge", "Ge", "Ni", "Ni", "Ni", "Ni", "Ni", "Ni", "Ni", "Ni", "Ni", "Ni", "Ni", "Ni", "Ge", "Ge", "Ge", "Ge", "Ge", "Ni", "Ge", "Ni", "Ni", "Ni", "Ni", "Ni", "Ni", "Ni", "Ni", "Ni", "Ni", "Ni", "Al", "Al", "Al", "Al", "Ni", "Al", "Al", "Sb", "Sb", "Sb", "Sb", "Sb", "Sb", "Ga", "Ga", "Ga", "Ga", "Ga", "Ga", "Sb", "Sb", "Sb", "Sb", "Sb", "Sb", "Al", "Al", "Al", "Al", "Al", "Al", "Sb", "Sb", "Sb", "Sb", "Sb", "Sb", "Ga", "Ga", "Ga", "Ga", "Ga", "Ga", "Sb", "Sb", "Sb", "Sb", "Sb", "Sb", "Al", "Al", "Al", "Al", "Al", "Al", "Sb", "Sb", "Sb", "Sb", "Sb", "Sb", "Ga", "Ga", "Ga", "Ga", "Ga", "Ga", "Sb", "Sb", "Sb", "Sb", "Sb", "Sb", "Al", "Al", "Al", "Al", "Al", "Al", "Sb", "Sb", "Sb", "Sb", "Sb", "Sb", "Ga", "Ga", "Ga", "Ga", "Ga", "Ga", "Sb", "Sb", "Sb", "Sb", "Sb", "Al", "Sb", "Al", "Al", "Al", "Al", "Al", "Ni", "Ni", "Ni", "Ni", "Ni", "Al", "Ni", "Ni", "Ni", "Ni", "Ni", "Ni", "Ge", "Ge", "Ge", "Ge", "Ge", "Ge", "Ni", "Ni", "Ni", "Ni", "Ni", "Ni", "Ni", "Ni", "Ni", "Ni", "Ni", "Ni", "Ge", "Ge", "Ge", "Ge", "Ge", "Ge", "Ni", "Ni", "Ni", "Ni", "Ni", "Ni", "Ni", "Ni", "Ni", "Ni", "Ni", "Ni", "Ge", "Ge", "Ge", "Ge", "Ge", "Ge", "Ni", "Ni", "Ni", "Ni", "Ni", "Ni", "Ni", "Ni", "Ni", "Ni", "Ni", "Ni", "Ge", "Ge", "Ge", "Ge", "Ge", "Ge", "Ni", "Ni", "Ni", "Ni", "Ni", "Ni", "Ni", "Ni", "Ni", "Ni", "Ni", "Ni", "Ge", "Ge", "Ge", "Ge", "Ge", "Ge", "Ni", "Ni", "Ni", "Ni", "Ni", "Ni", "Ni", "Ni", "Ni", "Ni", "Ni", "Ni", "Ge", "Ge", "Ge", "Ge", "Ge", "Ge", "Ni", "Ni", "Ni", "Ni", "Ni", "Ni", "Ni", "Ni", "Ni", "Ni", "Ni", "Ni"], "cartesian_positions_angstrom": [[2.998, 5.742, -14.371], [-10.858, 13.37, -14.321], [-3.612, 12.098, -14.301], [-0.629, 6.304, -14.332], [-4.268, 6.996, -14.255], [-7.286, 12.796, -14.265], [-4.033, 9.394, -14.06], [-6.977, 15.144, -13.941], [-7.702, 10.09, -14.02], [-0.175, 8.654, -13.914], [2.515, 2.606, -13.97], [-1.224, 3.767, -13.948], [0.557, 1.19, -13.055], [1.301, 6.668, -13.088], [-6.01, 8.032, -13.099], [-2.334, 7.221, -13.04], [-5.362, 12.974, -13.001], [-9.028, 13.6, -12.906], [-2.033, 9.59, -12.813], [-8.718, 15.934, -12.54], [-5.748, 10.405, -12.696], [-9.386, 11.007, -12.569], [-2.71, 4.453, -12.113], [2.774, 4.602, -12.276], [0.784, 3.631, -12.748], [-0.66, 5.469, -12.069], [-3.713, 11.344, -11.917], [-4.38, 6.239, -11.903], [-7.377, 11.971, -11.732], [-7.737, 9.443, -11.644], [-7.026, 14.38, -11.535], [-4.074, 8.847, -11.64], [-0.421, 7.929, -11.521], [-10.994, 12.571, -11.72], [2.256, 2.047, -11.411], [-0.918, 2.649, -11.534], [1.464, 6.001, -10.858], [-6.116, 7.942, -10.724], [-2.521, 7.277, -10.647], [-5.311, 12.876, -10.544], [-2.054, 9.877, -10.539], [-9.047, 13.486, -10.439], [4.491, 4.798, -10.696], [-4.284, 10.314, -9.472], [-7.408, 10.676, -9.498], [-7.005, 15.712, -9.431], [-0.368, 6.565, -9.126], [-4.501, 6.27, -9.121], [0.617, 2.662, -9.435], [-4.412, 12.991, -7.897], [-8.726, 13.122, -7.876], [0.014, 8.579, -7.543], [-4.373, 8.462, -7.572], [0.097, 0.253, -7.872], [-0.008, 4.422, -7.606], [-6.537, 13.075, -6.152], [-10.896, 13.075, -6.152], [-2.179, 8.716, -6.152], [-6.537, 8.716, -6.152], [2.179, 4.358, -6.152], [-2.179, 4.358, -6.152], [-6.537, 10.896, -4.608], [-6.537, 15.254, -4.608], [-2.179, 6.537, -4.608], [-2.179, 10.896, -4.608], [2.179, 2.179, -4.608], [2.179, 6.537, -4.608], [-4.358, 10.896, -3.064], [-8.716, 10.896, -3.064], [0.0, 6.537, -3.064], [-4.358, 6.537, -3.064], [-8.716, 15.254, -3.064], [0.0, 2.179, -3.064], [-4.358, 13.075, -1.532], [-8.716, 13.075, -1.532], [0.0, 8.716, -1.532], [-4.358, 8.716, -1.532], [0.0, 0.0, -1.532], [0.0, 4.358, -1.532], [-6.537, 13.075, 0.0], [-10.896, 13.075, 0.0], [-2.179, 8.716, 0.0], [-6.537, 8.716, 0.0], [2.179, 4.358, 0.0], [-2.179, 4.358, 0.0], [-6.537, 10.896, 1.544], [-6.537, 15.254, 1.544], [-2.179, 6.537, 1.544], [-2.179, 10.896, 1.544], [2.179, 2.179, 1.544], [2.179, 6.537, 1.544], [-4.358, 10.896, 3.088], [-8.716, 10.896, 3.088], [0.0, 6.537, 3.088], [-4.358, 6.537, 3.088], [-8.716, 15.254, 3.088], [0.0, 2.179, 3.088], [-4.358, 13.075, 4.62], [-8.716, 13.075, 4.62], [0.0, 8.716, 4.62], [-4.358, 8.716, 4.62], [0.0, 0.0, 4.62], [0.0, 4.358, 4.62], [-6.537, 13.075, 6.152], [-10.896, 13.075, 6.152], [-2.179, 8.716, 6.152], [-6.537, 8.716, 6.152], [2.179, 4.358, 6.152], [-2.179, 4.358, 6.152], [-6.616, 10.904, 7.693], [-6.673, 15.244, 7.696], [-2.125, 6.542, 7.667], [-2.112, 10.916, 7.663], [2.185, 2.152, 7.71], [2.212, 6.536, 7.678], [-4.339, 10.968, 9.119], [-4.278, 6.571, 9.217], [0.049, 6.528, 9.224], [-8.855, 10.914, 9.209], [0.003, 2.118, 9.265], [-8.794, 15.116, 9.377], [-4.071, 8.829, 10.627], [-4.222, 4.367, 10.725], [-0.014, 4.34, 10.744], [-8.622, 8.729, 10.701], [4.172, 4.307, 10.828], [-8.842, 12.887, 11.037], [-6.341, 9.233, 12.003], [-1.969, 9.143, 12.28], [-2.078, 4.478, 12.364], [2.074, 4.204, 12.466], [-11.227, 12.314, 12.436], [-7.534, 11.524, 12.792], [-5.386, 13.173, 13.326], [-9.083, 13.984, 13.564], [0.329, 1.586, 13.642], [-6.364, 7.216, 13.687], [-2.472, 6.851, 13.704], [1.016, 6.595, 13.746], [-7.059, 14.994, 14.356], [2.343, 2.625, 14.435], [-7.691, 9.677, 14.45], [-0.643, 8.272, 14.567], [-1.3, 3.275, 14.54], [-4.227, 8.886, 14.584], [-11.066, 13.23, 14.826], [2.702, 5.164, 14.874], [-7.457, 12.472, 14.925], [-4.485, 6.52, 15.053], [-3.935, 11.516, 15.071], [-0.882, 5.802, 15.17], [-8.735, 16.579, 15.494], [-9.468, 11.514, 15.489], [-2.968, 4.814, 15.629], [0.693, 4.136, 15.63], [-5.966, 10.67, 15.669], [-2.168, 10.004, 15.836], [-6.17, 8.223, 16.005], [-9.034, 14.264, 15.956], [-5.424, 13.539, 15.96], [0.386, 1.806, 16.017], [-2.524, 7.641, 16.106], [1.116, 6.884, 16.116], [-7.029, 15.647, 16.88], [2.436, 3.218, 16.927], [-4.206, 9.73, 16.987], [-1.243, 3.93, 17.014], [-7.874, 10.557, 16.946], [-0.478, 8.985, 17.051], [-10.95, 13.943, 17.246], [2.84, 5.93, 17.307], [-7.343, 13.3, 17.277], [-3.757, 12.572, 17.31], [-0.808, 6.678, 17.42], [-4.451, 7.402, 17.403], [-8.624, 17.378, 18.032], [-9.376, 12.335, 18.048], [0.811, 5.002, 18.067], [-2.168, 10.858, 18.121], [-2.846, 5.747, 18.109], [-5.786, 11.582, 18.01], [-9.0, 14.862, 18.538], [-5.406, 14.147, 18.558], [0.434, 2.489, 18.563], [-2.479, 8.308, 18.658], [1.154, 7.569, 18.653], [-6.149, 9.05, 18.568], [-6.981, 15.822, 19.283], [-7.727, 10.729, 19.31], [2.474, 3.431, 19.305], [-0.446, 9.26, 19.397], [-1.153, 4.142, 19.366], [-4.11, 9.972, 19.361], [-7.429, 13.069, 19.644], [-3.829, 12.328, 19.659], [-11.039, 13.806, 19.639], [-0.881, 6.475, 19.754], [2.761, 5.766, 19.686], [-4.541, 7.25, 19.736], [-8.671, 16.808, 20.593], [-9.42, 11.72, 20.596], [0.785, 4.417, 20.634], [-2.174, 10.237, 20.646], [-2.861, 5.124, 20.657], [-5.809, 10.986, 20.607], [-9.115, 14.056, 20.929], [-5.513, 13.328, 20.937], [0.342, 1.71, 20.939], [-2.599, 7.483, 20.989], [1.07, 6.763, 20.989], [-6.266, 8.234, 20.95], [-7.094, 15.003, 21.677], [-7.844, 9.911, 21.686], [2.384, 2.642, 21.697], [-0.556, 8.42, 21.736], [-1.247, 3.35, 21.745], [-4.224, 9.162, 21.715], [-7.461, 12.453, 22.216], [-3.862, 11.716, 22.216], [-11.054, 13.179, 22.206], [-0.91, 5.882, 22.264], [2.731, 5.182, 22.248], [-4.58, 6.614, 22.25], [-8.724, 16.597, 22.959], [-9.486, 11.501, 22.963], [0.701, 4.23, 23.01], [-2.271, 10.053, 23.003], [-2.967, 4.966, 23.01], [-5.888, 10.778, 22.981], [-9.024, 14.249, 23.309], [-5.437, 13.52, 23.308], [0.437, 1.871, 23.298], [-2.541, 7.715, 23.333], [1.146, 6.984, 23.34], [-6.204, 8.439, 23.314], [-7.05, 15.568, 24.241], [-7.813, 10.465, 24.25], [2.43, 3.271, 24.242], [-0.558, 9.074, 24.27], [-1.239, 4.049, 24.293], [-4.205, 9.777, 24.272], [-7.345, 13.231, 24.622], [-3.776, 12.483, 24.617], [-10.928, 14.011, 24.617], [-0.81, 6.714, 24.566], [2.862, 6.041, 24.622], [-4.499, 7.426, 24.575], [-8.619, 17.431, 25.306], [-9.373, 12.29, 25.32], [0.842, 5.092, 25.364], [-2.181, 10.835, 25.375], [-2.879, 5.813, 25.333], [-5.786, 11.507, 25.394], [-8.953, 14.823, 25.916], [-5.466, 14.075, 25.904], [0.448, 2.592, 25.76], [-2.53, 8.332, 25.853], [1.173, 7.63, 25.864], [-6.136, 8.956, 25.869]]}, "structure_relaxed_in_r2scan": {"lattice_angstrom": [[4.358, 4.358, 0.0], [-13.075, 13.075, 0.0], [3.125, -2.826, 40.929]], "species": ["Ge", "Ge", "Ge", "Ge", "Ge", "Ge", "Ni", "Ni", "Ni", "Ni", "Ni", "Ni", "Ni", "Ni", "Ni", "Ni", "Ni", "Ni", "Ge", "Ge", "Ge", "Ge", "Ge", "Ni", "Ge", "Ni", "Ni", "Ni", "Ni", "Ni", "Ni", "Ni", "Ni", "Ni", "Ni", "Ni", "Al", "Al", "Al", "Al", "Ni", "Al", "Al", "Sb", "Sb", "Sb", "Sb", "Sb", "Sb", "Ga", "Ga", "Ga", "Ga", "Ga", "Ga", "Sb", "Sb", "Sb", "Sb", "Sb", "Sb", "Al", "Al", "Al", "Al", "Al", "Al", "Sb", "Sb", "Sb", "Sb", "Sb", "Sb", "Ga", "Ga", "Ga", "Ga", "Ga", "Ga", "Sb", "Sb", "Sb", "Sb", "Sb", "Sb", "Al", "Al", "Al", "Al", "Al", "Al", "Sb", "Sb", "Sb", "Sb", "Sb", "Sb", "Ga", "Ga", "Ga", "Ga", "Ga", "Ga", "Sb", "Sb", "Sb", "Sb", "Sb", "Sb", "Al", "Al", "Al", "Al", "Al", "Al", "Sb", "Sb", "Sb", "Sb", "Sb", "Sb", "Ga", "Ga", "Ga", "Ga", "Ga", "Ga", "Sb", "Sb", "Sb", "Sb", "Sb", "Al", "Sb", "Al", "Al", "Al", "Al", "Al", "Ni", "Ni", "Ni", "Ni", "Ni", "Al", "Ni", "Ni", "Ni", "Ni", "Ni", "Ni", "Ge", "Ge", "Ge", "Ge", "Ge", "Ge", "Ni", "Ni", "Ni", "Ni", "Ni", "Ni", "Ni", "Ni", "Ni", "Ni", "Ni", "Ni", "Ge", "Ge", "Ge", "Ge", "Ge", "Ge", "Ni", "Ni", "Ni", "Ni", "Ni", "Ni", "Ni", "Ni", "Ni", "Ni", "Ni", "Ni", "Ge", "Ge", "Ge", "Ge", "Ge", "Ge", "Ni", "Ni", "Ni", "Ni", "Ni", "Ni", "Ni", "Ni", "Ni", "Ni", "Ni", "Ni", "Ge", "Ge", "Ge", "Ge", "Ge", "Ge", "Ni", "Ni", "Ni", "Ni", "Ni", "Ni", "Ni", "Ni", "Ni", "Ni", "Ni", "Ni", "Ge", "Ge", "Ge", "Ge", "Ge", "Ge", "Ni", "Ni", "Ni", "Ni", "Ni", "Ni", "Ni", "Ni", "Ni", "Ni", "Ni", "Ni", "Ge", "Ge", "Ge", "Ge", "Ge", "Ge", "Ni", "Ni", "Ni", "Ni", "Ni", "Ni", "Ni", "Ni", "Ni", "Ni", "Ni", "Ni"], "cartesian_positions_angstrom": [[3.022, 5.739, -14.382], [-10.852, 13.386, -14.326], [-3.599, 12.094, -14.308], [-0.62, 6.292, -14.324], [-4.252, 6.981, -14.262], [-7.28, 12.804, -14.279], [-4.028, 9.384, -14.018], [-6.972, 15.139, -13.939], [-7.694, 10.07, -14.022], [-0.162, 8.643, -13.905], [2.515, 2.605, -13.955], [-1.22, 3.763, -13.934], [0.572, 1.193, -13.043], [1.313, 6.628, -13.084], [-5.993, 7.998, -13.097], [-2.334, 7.237, -13.052], [-5.362, 12.991, -13.016], [-9.024, 13.574, -12.891], [-2.014, 9.598, -12.792], [-8.71, 15.915, -12.516], [-5.766, 10.395, -12.684], [-9.38, 11.024, -12.57], [-2.701, 4.432, -12.113], [2.794, 4.602, -12.286], [0.784, 3.652, -12.721], [-0.68, 5.49, -12.048], [-3.728, 11.348, -11.971], [-4.358, 6.252, -11.858], [-7.374, 11.983, -11.72], [-7.755, 9.451, -11.644], [-6.997, 14.378, -11.527], [-4.079, 8.842, -11.605], [-0.416, 7.937, -11.533], [-10.998, 12.582, -11.699], [2.254, 2.062, -11.401], [-0.899, 2.649, -11.52], [1.489, 6.002, -10.843], [-6.156, 7.957, -10.727], [-2.492, 7.302, -10.641], [-5.306, 12.86, -10.539], [-2.053, 9.922, -10.524], [-9.047, 13.533, -10.411], [4.478, 4.794, -10.674], [-4.27, 10.329, -9.481], [-7.414, 10.66, -9.508], [-6.963, 15.704, -9.416], [-0.356, 6.558, -9.124], [-4.483, 6.29, -9.115], [0.647, 2.673, -9.42], [-4.404, 13.047, -7.872], [-8.744, 13.178, -7.868], [0.016, 8.586, -7.556], [-4.372, 8.483, -7.573], [0.094, 0.218, -7.89], [-0.016, 4.414, -7.596], [-6.537, 13.075, -6.152], [-10.896, 13.075, -6.152], [-2.179, 8.716, -6.152], [-6.537, 8.716, -6.152], [2.179, 4.358, -6.152], [-2.179, 4.358, -6.152], [-6.537, 10.896, -4.608], [-6.537, 15.254, -4.608], [-2.179, 6.537, -4.608], [-2.179, 10.896, -4.608], [2.179, 2.179, -4.608], [2.179, 6.537, -4.608], [-4.358, 10.896, -3.064], [-8.716, 10.896, -3.064], [0.0, 6.537, -3.064], [-4.358, 6.537, -3.064], [-8.716, 15.254, -3.064], [0.0, 2.179, -3.064], [-4.358, 13.075, -1.532], [-8.716, 13.075, -1.532], [0.0, 8.716, -1.532], [-4.358, 8.716, -1.532], [0.0, 0.0, -1.532], [0.0, 4.358, -1.532], [-6.537, 13.075, 0.0], [-10.896, 13.075, 0.0], [-2.179, 8.716, 0.0], [-6.537, 8.716, 0.0], [2.179, 4.358, 0.0], [-2.179, 4.358, 0.0], [-6.537, 10.896, 1.544], [-6.537, 15.254, 1.544], [-2.179, 6.537, 1.544], [-2.179, 10.896, 1.544], [2.179, 2.179, 1.544], [2.179, 6.537, 1.544], [-4.358, 10.896, 3.088], [-8.716, 10.896, 3.088], [0.0, 6.537, 3.088], [-4.358, 6.537, 3.088], [-8.716, 15.254, 3.088], [0.0, 2.179, 3.088], [-4.358, 13.075, 4.62], [-8.716, 13.075, 4.62], [0.0, 8.716, 4.62], [-4.358, 8.716, 4.62], [0.0, 0.0, 4.62], [0.0, 4.358, 4.62], [-6.537, 13.075, 6.152], [-10.896, 13.075, 6.152], [-2.179, 8.716, 6.152], [-6.537, 8.716, 6.152], [2.179, 4.358, 6.152], [-2.179, 4.358, 6.152], [-6.609, 10.901, 7.695], [-6.676, 15.242, 7.714], [-2.137, 6.541, 7.67], [-2.117, 10.918, 7.673], [2.175, 2.153, 7.724], [2.209, 6.533, 7.69], [-4.347, 10.966, 9.126], [-4.282, 6.58, 9.22], [0.038, 6.52, 9.213], [-8.851, 10.902, 9.213], [-0.001, 2.118, 9.285], [-8.811, 15.117, 9.402], [-4.057, 8.833, 10.656], [-4.225, 4.36, 10.703], [-0.042, 4.35, 10.752], [-8.618, 8.722, 10.716], [4.148, 4.318, 10.864], [-8.853, 12.876, 11.032], [-6.345, 9.243, 12.004], [-1.938, 9.161, 12.291], [-2.117, 4.505, 12.348], [2.039, 4.22, 12.477], [-11.239, 12.284, 12.426], [-7.494, 11.555, 12.798], [-5.368, 13.152, 13.362], [-9.09, 13.992, 13.586], [0.309, 1.605, 13.641], [-6.357, 7.204, 13.678], [-2.437, 6.846, 13.717], [0.984, 6.602, 13.762], [-7.05, 14.992, 14.329], [2.33, 2.635, 14.406], [-7.669, 9.725, 14.426], [-0.627, 8.291, 14.577], [-1.309, 3.305, 14.505], [-4.203, 8.905, 14.588], [-11.085, 13.231, 14.809], [2.692, 5.184, 14.871], [-7.47, 12.488, 14.965], [-4.465, 6.539, 15.04], [-3.93, 11.528, 15.078], [-0.853, 5.827, 15.226], [-8.753, 16.591, 15.505], [-9.475, 11.53, 15.498], [-2.947, 4.845, 15.62], [0.686, 4.131, 15.618], [-5.956, 10.665, 15.679], [-2.15, 10.005, 15.828], [-6.148, 8.206, 15.999], [-9.054, 14.27, 15.974], [-5.419, 13.54, 15.962], [0.382, 1.798, 16.025], [-2.508, 7.645, 16.121], [1.136, 6.915, 16.134], [-7.03, 15.667, 16.863], [2.421, 3.22, 16.915], [-4.197, 9.734, 16.988], [-1.239, 3.942, 17.006], [-7.874, 10.568, 16.934], [-0.458, 9.001, 17.049], [-10.956, 13.958, 17.27], [2.842, 5.948, 17.326], [-7.333, 13.336, 17.295], [-3.729, 12.589, 17.312], [-0.793, 6.702, 17.446], [-4.432, 7.407, 17.406], [-8.632, 17.382, 18.007], [-9.372, 12.349, 18.008], [0.819, 5.01, 18.043], [-2.154, 10.861, 18.085], [-2.832, 5.755, 18.1], [-5.773, 11.608, 17.959], [-8.989, 14.861, 18.579], [-5.396, 14.154, 18.603], [0.425, 2.49, 18.601], [-2.465, 8.303, 18.7], [1.164, 7.562, 18.701], [-6.142, 9.055, 18.612], [-6.972, 15.843, 19.263], [-7.711, 10.747, 19.285], [2.475, 3.432, 19.287], [-0.43, 9.277, 19.384], [-1.147, 4.167, 19.347], [-4.096, 9.98, 19.346], [-7.422, 13.072, 19.656], [-3.824, 12.328, 19.664], [-11.041, 13.814, 19.657], [-0.874, 6.482, 19.775], [2.761, 5.751, 19.701], [-4.54, 7.26, 19.742], [-8.672, 16.78, 20.587], [-9.416, 11.692, 20.578], [0.783, 4.388, 20.625], [-2.171, 10.222, 20.639], [-2.856, 5.108, 20.656], [-5.806, 10.965, 20.59], [-9.124, 14.018, 20.944], [-5.513, 13.296, 20.949], [0.33, 1.677, 20.949], [-2.606, 7.46, 20.994], [1.067, 6.727, 21.004], [-6.269, 8.211, 20.955], [-7.094, 14.974, 21.618], [-7.841, 9.89, 21.638], [2.383, 2.614, 21.647], [-0.557, 8.402, 21.689], [-1.25, 3.327, 21.696], [-4.224, 9.144, 21.672], [-7.467, 12.429, 22.254], [-3.862, 11.7, 22.251], [-11.053, 13.144, 22.252], [-0.916, 5.869, 22.311], [2.727, 5.153, 22.292], [-4.573, 6.597, 22.288], [-8.734, 16.569, 22.948], [-9.495, 11.46, 22.936], [0.688, 4.207, 22.998], [-2.27, 10.025, 22.986], [-2.974, 4.935, 23.0], [-5.895, 10.756, 22.963], [-9.027, 14.234, 23.314], [-5.443, 13.492, 23.318], [0.436, 1.854, 23.292], [-2.533, 7.692, 23.332], [1.144, 6.963, 23.344], [-6.201, 8.425, 23.311], [-7.045, 15.575, 24.22], [-7.816, 10.472, 24.231], [2.428, 3.285, 24.23], [-0.555, 9.07, 24.257], [-1.237, 4.055, 24.281], [-4.202, 9.795, 24.253], [-7.343, 13.261, 24.642], [-3.766, 12.504, 24.621], [-10.925, 14.042, 24.63], [-0.803, 6.727, 24.597], [2.874, 6.058, 24.631], [-4.484, 7.457, 24.582], [-8.612, 17.425, 25.264], [-9.377, 12.298, 25.256], [0.856, 5.102, 25.322], [-2.171, 10.854, 25.313], [-2.875, 5.818, 25.298], [-5.792, 11.526, 25.338], [-8.946, 14.845, 25.938], [-5.458, 14.092, 25.941], [0.456, 2.611, 25.759], [-2.525, 8.357, 25.875], [1.181, 7.642, 25.883], [-6.14, 8.988, 25.888]]}}, {"contact_face": "(001)", "contact_strains_percent": [3.7, -5.1], "area_angstrom2": 114.0, "formula": "Al30Ga25Ge54Ni116Sb48", "electron_barrier_eV": 0.57, "hole_barrier_eV": 0.28, "interface_energy_J_per_m2": 0.83, "rough_electron_barriers_at_the_semiconductors_upper_and_lower_faces_from_the_field_in_its_middle_eV": [0.67, 0.47], "k_mesh": [4, 2, 1], "largest_force_eV_per_angstrom": 0.047, "relaxation_settled": true, "thickest_mixed_layer_angstrom": 0.4, "contact_atoms": 170, "contact_atoms_over_3.6_angstrom_from_the_semiconductors": 119, "structure_from_the_learned_potential": {"lattice_angstrom": [[8.716, 0.0, 0.0], [0.0, 13.075, 0.0], [3.635, 2.464, 42.784]], "species": ["Ni", "Ni", "Ni", "Ni", "Ni", "Ni", "Ge", "Ge", "Ge", "Ge", "Ge", "Ge", "Ni", "Ni", "Ni", "Ni", "Ni", "Ni", "Ni", "Ni", "Ni", "Ni", "Ni", "Ni", "Ge", "Ge", "Ge", "Ge", "Ge", "Ge", "Ni", "Ni", "Ni", "Ni", "Al", "Ni", "Al", "Ni", "Al", "Al", "Al", "Ga", "Al", "Sb", "Sb", "Sb", "Sb", "Sb", "Sb", "Ga", "Ga", "Ga", "Ga", "Ga", "Ga", "Sb", "Sb", "Sb", "Sb", "Sb", "Sb", "Al", "Al", "Al", "Al", "Al", "Al", "Sb", "Sb", "Sb", "Sb", "Sb", "Sb", "Ga", "Ga", "Ga", "Ga", "Ga", "Ga", "Sb", "Sb", "Sb", "Sb", "Sb", "Sb", "Al", "Al", "Al", "Al", "Al", "Al", "Sb", "Sb", "Sb", "Sb", "Sb", "Sb", "Ga", "Ga", "Ga", "Ga", "Ga", "Ga", "Sb", "Sb", "Sb", "Sb", "Sb", "Sb", "Al", "Al", "Al", "Al", "Al", "Al", "Sb", "Sb", "Sb", "Sb", "Sb", "Sb", "Ga", "Ga", "Ga", "Ga", "Ga", "Ga", "Sb", "Sb", "Sb", "Sb", "Sb", "Sb", "Ni", "Al", "Al", "Ni", "Al", "Al", "Al", "Al", "Ni", "Ni", "Ni", "Ni", "Ni", "Ni", "Ni", "Ni", "Ni", "Ni", "Ni", "Ni", "Ge", "Ge", "Ge", "Ge", "Ge", "Ge", "Ni", "Ni", "Ni", "Ni", "Ni", "Ni", "Ni", "Ni", "Ni", "Ni", "Ni", "Ni", "Ge", "Ge", "Ge", "Ge", "Ge", "Ge", "Ni", "Ni", "Ni", "Ni", "Ni", "Ni", "Ni", "Ni", "Ni", "Ni", "Ni", "Ni", "Ge", "Ge", "Ge", "Ge", "Ge", "Ge", "Ni", "Ni", "Ni", "Ni", "Ni", "Ni", "Ni", "Ni", "Ni", "Ni", "Ni", "Ni", "Ge", "Ge", "Ge", "Ge", "Ge", "Ge", "Ni", "Ni", "Ni", "Ni", "Ni", "Ni", "Ni", "Ni", "Ni", "Ni", "Ni", "Ni", "Ge", "Ge", "Ge", "Ge", "Ge", "Ge", "Ni", "Ni", "Ni", "Ni", "Ni", "Ni", "Ni", "Ni", "Ni", "Ni", "Ni", "Ni", "Ge", "Ge", "Ge", "Ge", "Ge", "Ge", "Ni", "Ni", "Ni", "Ni", "Ni", "Ni", "Ni", "Ni", "Ni", "Ni", "Ni", "Ni", "Ge", "Ge", "Ge", "Ge", "Ge", "Ge", "Ni", "Ni", "Ni", "Ni", "Ni", "Ni"], "cartesian_positions_angstrom": [[2.218, 2.095, -14.834], [7.816, 10.426, -14.85], [5.035, 12.916, -14.821], [4.908, 6.275, -14.702], [2.1, 8.466, -14.682], [7.897, 4.029, -14.689], [0.366, 12.456, -14.59], [6.382, 1.906, -14.483], [6.286, 8.319, -14.348], [3.334, 10.436, -14.392], [3.41, 4.028, -14.235], [0.414, 6.016, -14.204], [8.642, 1.645, -13.944], [8.538, 8.253, -13.672], [5.572, 10.54, -13.713], [2.627, 12.707, -13.896], [5.65, 3.978, -13.532], [2.602, 6.302, -13.394], [4.301, 1.652, -13.261], [1.183, 10.489, -13.204], [6.911, 6.223, -13.116], [4.257, 8.234, -13.076], [1.353, 4.028, -12.806], [6.732, 0.294, -12.76], [7.659, 11.01, -12.579], [1.998, 1.601, -12.554], [4.61, 12.497, -12.482], [4.743, 5.887, -12.311], [7.787, 4.21, -12.271], [1.943, 8.452, -12.218], [0.543, 12.867, -12.299], [3.62, 10.444, -11.997], [3.734, 3.673, -11.84], [0.41, 6.632, -11.819], [5.947, 2.334, -11.583], [8.47, 2.09, -11.504], [5.788, 9.511, -11.433], [8.263, 9.159, -11.294], [2.434, 5.663, -10.977], [1.659, 11.208, -10.939], [6.831, 7.12, -10.883], [7.575, 13.041, -10.6], [1.918, 2.974, -10.434], [4.196, 10.828, -9.462], [4.35, 2.334, -9.354], [0.223, 6.51, -9.258], [4.49, 6.564, -9.302], [8.482, 10.819, -9.161], [8.544, 2.219, -9.0], [0.018, -0.04, -7.606], [8.685, 4.454, -7.624], [8.73, 8.64, -7.645], [4.353, -0.002, -7.87], [4.409, 4.425, -7.719], [4.31, 8.737, -7.767], [6.537, 13.075, -6.152], [6.537, 4.358, -6.152], [6.537, 8.716, -6.152], [2.179, 0.0, -6.152], [2.179, 4.358, -6.152], [2.179, 8.716, -6.152], [6.537, 10.896, -4.608], [6.537, 2.179, -4.608], [6.537, 6.537, -4.608], [2.179, 10.896, -4.608], [2.179, 2.179, -4.608], [2.179, 6.537, -4.608], [0.0, 10.896, -3.064], [8.716, 2.179, -3.064], [8.716, 6.537, -3.064], [4.358, 10.896, -3.064], [4.358, 2.179, -3.064], [4.358, 6.537, -3.064], [0.0, 0.0, -1.532], [8.716, 4.358, -1.532], [8.716, 8.716, -1.532], [4.358, 0.0, -1.532], [4.358, 4.358, -1.532], [4.358, 8.716, -1.532], [6.537, 13.075, 0.0], [6.537, 4.358, 0.0], [6.537, 8.716, 0.0], [2.179, 0.0, 0.0], [2.179, 4.358, 0.0], [2.179, 8.716, 0.0], [6.537, 10.896, 1.544], [6.537, 2.179, 1.544], [6.537, 6.537, 1.544], [2.179, 10.896, 1.544], [2.179, 2.179, 1.544], [2.179, 6.537, 1.544], [0.0, 10.896, 3.088], [8.716, 2.179, 3.088], [8.716, 6.537, 3.088], [4.358, 10.896, 3.088], [4.358, 2.179, 3.088], [4.358, 6.537, 3.088], [0.0, 0.0, 4.62], [8.716, 4.358, 4.62], [8.716, 8.716, 4.62], [4.358, 0.0, 4.62], [4.358, 4.358, 4.62], [4.358, 8.716, 4.62], [6.537, 13.075, 6.152], [6.537, 4.358, 6.152], [6.537, 8.716, 6.152], [2.179, 0.0, 6.152], [2.179, 4.358, 6.152], [2.179, 8.716, 6.152], [6.638, 10.856, 7.704], [6.498, 2.23, 7.7], [6.552, 6.524, 7.7], [2.215, 10.921, 7.692], [2.208, 2.128, 7.709], [2.053, 6.557, 7.676], [4.281, 6.565, 9.105], [4.419, 10.781, 9.179], [8.704, 2.207, 9.183], [4.361, 2.158, 9.317], [8.667, 6.45, 9.358], [0.09, 10.973, 9.332], [3.336, 4.424, 10.415], [5.347, 12.974, 10.457], [7.937, 0.118, 10.716], [0.188, 8.722, 10.783], [4.208, 8.605, 10.818], [0.762, 4.212, 10.848], [6.56, 9.31, 12.083], [1.925, 7.351, 12.518], [3.834, 12.436, 12.603], [1.249, 0.938, 12.614], [7.037, 3.362, 12.619], [4.603, 5.113, 12.688], [8.65, 8.664, 13.311], [7.151, 12.952, 13.553], [1.164, 4.196, 13.537], [5.704, 11.018, 13.588], [4.146, 8.802, 13.592], [1.199, 10.739, 13.706], [7.032, 6.424, 13.69], [4.152, 2.052, 13.728], [0.572, 6.413, 14.546], [6.346, 8.601, 14.562], [3.409, 10.891, 14.64], [6.386, 2.013, 14.648], [3.406, 4.164, 14.643], [0.558, 12.898, 14.71], [2.042, 8.652, 14.835], [4.953, 13.04, 14.874], [7.817, 10.811, 14.943], [7.794, 4.304, 14.925], [1.937, 2.127, 14.907], [4.911, 6.4, 14.991], [2.68, 6.412, 15.682], [8.507, 8.586, 15.708], [8.485, 2.042, 15.719], [5.571, 4.158, 15.73], [2.721, 13.011, 15.778], [5.572, 10.747, 15.861], [1.339, 4.403, 16.017], [4.257, 8.699, 16.027], [7.158, 13.07, 16.067], [7.194, 6.583, 16.086], [1.371, 10.906, 16.122], [4.226, 2.112, 16.113], [0.827, 6.935, 17.059], [6.622, 9.033, 17.064], [3.726, 4.789, 17.066], [6.622, 2.534, 17.095], [0.81, 0.41, 17.11], [3.678, 11.274, 17.126], [2.434, 9.252, 17.348], [5.322, 7.078, 17.361], [2.425, 2.812, 17.358], [8.258, 11.497, 17.382], [8.246, 4.944, 17.361], [5.349, 0.55, 17.395], [3.114, 0.587, 18.158], [3.102, 7.087, 18.148], [0.206, 2.746, 18.131], [6.021, 11.429, 18.144], [0.205, 9.28, 18.103], [6.022, 4.896, 18.134], [1.648, 11.477, 18.715], [1.652, 4.933, 18.647], [7.472, 0.547, 18.702], [4.556, 9.245, 18.658], [7.469, 7.082, 18.679], [4.565, 2.742, 18.676], [3.889, 11.471, 19.448], [3.89, 4.951, 19.422], [0.996, 0.631, 19.445], [6.793, 9.296, 19.413], [0.988, 7.144, 19.423], [6.804, 2.778, 19.427], [2.267, 9.134, 19.731], [2.278, 2.624, 19.732], [8.07, 11.276, 19.743], [5.174, 6.935, 19.74], [8.084, 4.773, 19.728], [5.175, 0.385, 19.752], [2.845, 0.058, 20.733], [2.84, 6.601, 20.733], [8.671, 2.293, 20.726], [5.746, 10.939, 20.734], [8.648, 8.79, 20.72], [5.76, 4.442, 20.716], [1.21, 10.772, 21.051], [1.232, 4.278, 21.021], [7.023, 12.925, 21.044], [4.121, 8.587, 21.035], [7.035, 6.419, 21.046], [4.122, 2.042, 21.022], [3.447, 10.796, 21.801], [3.467, 4.263, 21.778], [0.544, 12.998, 21.781], [6.356, 8.629, 21.794], [0.552, 6.481, 21.808], [6.365, 2.087, 21.766], [1.995, 8.644, 22.327], [2.012, 2.088, 22.314], [7.803, 10.822, 22.345], [4.912, 6.446, 22.344], [7.827, 4.298, 22.33], [4.906, 12.964, 22.337], [2.661, 12.936, 23.084], [2.678, 6.449, 23.099], [8.487, 2.056, 23.06], [5.564, 10.745, 23.089], [8.481, 8.628, 23.091], [5.592, 4.207, 23.058], [1.376, 10.95, 23.412], [1.415, 4.446, 23.365], [7.202, 0.072, 23.392], [4.275, 8.759, 23.404], [7.202, 6.648, 23.408], [4.312, 2.222, 23.372], [3.702, 11.27, 24.379], [3.751, 4.784, 24.338], [0.794, 0.391, 24.365], [6.626, 9.114, 24.397], [0.838, 7.025, 24.405], [6.628, 2.544, 24.356], [2.413, 9.287, 24.735], [2.473, 2.796, 24.651], [8.236, 11.497, 24.724], [5.346, 7.135, 24.743], [8.296, 5.016, 24.668], [5.345, 0.569, 24.695], [3.092, 0.563, 25.414], [3.116, 7.089, 25.503], [0.231, 2.778, 25.373], [5.999, 11.396, 25.449], [0.191, 9.294, 25.508], [6.06, 4.935, 25.38], [1.629, 11.446, 25.992], [1.682, 4.972, 25.914], [7.448, 0.558, 26.013], [4.549, 9.175, 25.986], [7.46, 7.14, 26.015], [4.59, 2.716, 25.963], [3.884, 11.308, 26.733], [3.957, 4.986, 26.664], [0.98, 0.646, 26.702], [6.739, 9.303, 26.786], [0.981, 7.146, 26.796], [6.854, 2.883, 26.667], [2.284, 9.118, 27.138], [2.245, 2.655, 26.985], [8.055, 11.271, 27.084], [5.194, 6.979, 27.184], [8.13, 4.898, 27.03], [5.134, 0.229, 27.003]]}, "structure_relaxed_in_r2scan": {"lattice_angstrom": [[8.716, 0.0, 0.0], [0.0, 13.075, 0.0], [3.632, 2.48, 42.765]], "species": ["Ni", "Ni", "Ni", "Ni", "Ni", "Ni", "Ge", "Ge", "Ge", "Ge", "Ge", "Ge", "Ni", "Ni", "Ni", "Ni", "Ni", "Ni", "Ni", "Ni", "Ni", "Ni", "Ni", "Ni", "Ge", "Ge", "Ge", "Ge", "Ge", "Ge", "Ni", "Ni", "Ni", "Ni", "Al", "Ni", "Al", "Ni", "Al", "Al", "Al", "Ga", "Al", "Sb", "Sb", "Sb", "Sb", "Sb", "Sb", "Ga", "Ga", "Ga", "Ga", "Ga", "Ga", "Sb", "Sb", "Sb", "Sb", "Sb", "Sb", "Al", "Al", "Al", "Al", "Al", "Al", "Sb", "Sb", "Sb", "Sb", "Sb", "Sb", "Ga", "Ga", "Ga", "Ga", "Ga", "Ga", "Sb", "Sb", "Sb", "Sb", "Sb", "Sb", "Al", "Al", "Al", "Al", "Al", "Al", "Sb", "Sb", "Sb", "Sb", "Sb", "Sb", "Ga", "Ga", "Ga", "Ga", "Ga", "Ga", "Sb", "Sb", "Sb", "Sb", "Sb", "Sb", "Al", "Al", "Al", "Al", "Al", "Al", "Sb", "Sb", "Sb", "Sb", "Sb", "Sb", "Ga", "Ga", "Ga", "Ga", "Ga", "Ga", "Sb", "Sb", "Sb", "Sb", "Sb", "Sb", "Ni", "Al", "Al", "Ni", "Al", "Al", "Al", "Al", "Ni", "Ni", "Ni", "Ni", "Ni", "Ni", "Ni", "Ni", "Ni", "Ni", "Ni", "Ni", "Ge", "Ge", "Ge", "Ge", "Ge", "Ge", "Ni", "Ni", "Ni", "Ni", "Ni", "Ni", "Ni", "Ni", "Ni", "Ni", "Ni", "Ni", "Ge", "Ge", "Ge", "Ge", "Ge", "Ge", "Ni", "Ni", "Ni", "Ni", "Ni", "Ni", "Ni", "Ni", "Ni", "Ni", "Ni", "Ni", "Ge", "Ge", "Ge", "Ge", "Ge", "Ge", "Ni", "Ni", "Ni", "Ni", "Ni", "Ni", "Ni", "Ni", "Ni", "Ni", "Ni", "Ni", "Ge", "Ge", "Ge", "Ge", "Ge", "Ge", "Ni", "Ni", "Ni", "Ni", "Ni", "Ni", "Ni", "Ni", "Ni", "Ni", "Ni", "Ni", "Ge", "Ge", "Ge", "Ge", "Ge", "Ge", "Ni", "Ni", "Ni", "Ni", "Ni", "Ni", "Ni", "Ni", "Ni", "Ni", "Ni", "Ni", "Ge", "Ge", "Ge", "Ge", "Ge", "Ge", "Ni", "Ni", "Ni", "Ni", "Ni", "Ni", "Ni", "Ni", "Ni", "Ni", "Ni", "Ni", "Ge", "Ge", "Ge", "Ge", "Ge", "Ge", "Ni", "Ni", "Ni", "Ni", "Ni", "Ni"], "cartesian_positions_angstrom": [[2.218, 2.085, -14.84], [7.821, 10.412, -14.852], [5.025, 12.883, -14.845], [4.913, 6.255, -14.71], [2.099, 8.464, -14.722], [7.896, 4.024, -14.732], [0.359, 12.445, -14.578], [6.372, 1.892, -14.48], [6.283, 8.316, -14.32], [3.325, 10.415, -14.362], [3.411, 4.019, -14.212], [0.423, 6.007, -14.201], [8.634, 1.636, -13.972], [8.547, 8.232, -13.738], [5.575, 10.539, -13.736], [2.625, 12.7, -13.945], [5.66, 3.964, -13.567], [2.612, 6.316, -13.415], [4.284, 1.618, -13.264], [1.157, 10.492, -13.2], [6.922, 6.219, -13.102], [4.24, 8.231, -13.09], [1.366, 4.058, -12.797], [6.705, 0.255, -12.802], [7.638, 10.997, -12.583], [1.99, 1.601, -12.55], [4.588, 12.473, -12.509], [4.743, 5.855, -12.327], [7.785, 4.172, -12.329], [1.924, 8.458, -12.251], [0.52, 12.882, -12.306], [3.609, 10.429, -11.97], [3.741, 3.629, -11.826], [0.41, 6.651, -11.824], [5.949, 2.319, -11.613], [8.488, 2.091, -11.489], [5.771, 9.464, -11.454], [8.276, 9.133, -11.349], [2.441, 5.661, -10.982], [1.648, 11.226, -10.958], [6.832, 7.098, -10.864], [7.51, 13.058, -10.635], [1.924, 2.988, -10.406], [4.18, 10.818, -9.466], [4.371, 2.33, -9.358], [0.222, 6.502, -9.258], [4.482, 6.561, -9.302], [8.469, 10.877, -9.182], [8.55, 2.176, -8.983], [0.034, -0.074, -7.574], [8.688, 4.435, -7.625], [8.725, 8.648, -7.656], [4.343, -0.007, -7.871], [4.403, 4.422, -7.71], [4.313, 8.733, -7.754], [6.537, 13.075, -6.152], [6.537, 4.358, -6.152], [6.537, 8.716, -6.152], [2.179, 0.0, -6.152], [2.179, 4.358, -6.152], [2.179, 8.716, -6.152], [6.537, 10.896, -4.608], [6.537, 2.179, -4.608], [6.537, 6.537, -4.608], [2.179, 10.896, -4.608], [2.179, 2.179, -4.608], [2.179, 6.537, -4.608], [0.0, 10.896, -3.064], [8.716, 2.179, -3.064], [8.716, 6.537, -3.064], [4.358, 10.896, -3.064], [4.358, 2.179, -3.064], [4.358, 6.537, -3.064], [0.0, 0.0, -1.532], [8.716, 4.358, -1.532], [8.716, 8.716, -1.532], [4.358, 0.0, -1.532], [4.358, 4.358, -1.532], [4.358, 8.716, -1.532], [6.537, 13.075, 0.0], [6.537, 4.358, 0.0], [6.537, 8.716, 0.0], [2.179, 0.0, 0.0], [2.179, 4.358, 0.0], [2.179, 8.716, 0.0], [6.537, 10.896, 1.544], [6.537, 2.179, 1.544], [6.537, 6.537, 1.544], [2.179, 10.896, 1.544], [2.179, 2.179, 1.544], [2.179, 6.537, 1.544], [0.0, 10.896, 3.088], [8.716, 2.179, 3.088], [8.716, 6.537, 3.088], [4.358, 10.896, 3.088], [4.358, 2.179, 3.088], [4.358, 6.537, 3.088], [0.0, 0.0, 4.62], [8.716, 4.358, 4.62], [8.716, 8.716, 4.62], [4.358, 0.0, 4.62], [4.358, 4.358, 4.62], [4.358, 8.716, 4.62], [6.537, 13.075, 6.152], [6.537, 4.358, 6.152], [6.537, 8.716, 6.152], [2.179, 0.0, 6.152], [2.179, 4.358, 6.152], [2.179, 8.716, 6.152], [6.64, 10.85, 7.706], [6.508, 2.233, 7.704], [6.546, 6.524, 7.715], [2.202, 10.923, 7.704], [2.188, 2.133, 7.708], [2.046, 6.562, 7.679], [4.264, 6.56, 9.12], [4.419, 10.799, 9.192], [8.702, 2.217, 9.21], [4.353, 2.169, 9.3], [8.662, 6.446, 9.38], [0.08, 10.973, 9.355], [3.368, 4.408, 10.432], [5.34, 13.004, 10.453], [7.916, 0.129, 10.73], [0.19, 8.716, 10.799], [4.216, 8.613, 10.808], [0.803, 4.222, 10.849], [6.55, 9.319, 12.093], [1.922, 7.362, 12.526], [3.866, 12.407, 12.613], [1.287, 0.942, 12.62], [7.024, 3.406, 12.615], [4.609, 5.159, 12.711], [8.649, 8.684, 13.323], [7.157, 12.95, 13.568], [1.169, 4.184, 13.555], [5.729, 11.024, 13.615], [4.146, 8.788, 13.612], [1.181, 10.716, 13.744], [7.026, 6.433, 13.725], [4.12, 2.027, 13.764], [0.575, 6.409, 14.529], [6.347, 8.605, 14.561], [3.402, 10.891, 14.624], [6.38, 2.033, 14.61], [3.409, 4.157, 14.637], [0.573, 12.9, 14.706], [2.045, 8.656, 14.883], [4.962, 13.048, 14.894], [7.827, 10.83, 14.991], [7.798, 4.317, 14.952], [1.934, 2.136, 14.92], [4.923, 6.402, 15.045], [2.684, 6.398, 15.673], [8.502, 8.597, 15.704], [8.48, 2.042, 15.711], [5.562, 4.15, 15.722], [2.716, 13.018, 15.782], [5.576, 10.743, 15.871], [1.341, 4.405, 16.042], [4.266, 8.698, 16.051], [7.169, 13.09, 16.082], [7.206, 6.588, 16.118], [1.375, 10.912, 16.153], [4.227, 2.108, 16.152], [0.846, 6.964, 17.034], [6.637, 9.045, 17.064], [3.723, 4.782, 17.067], [6.618, 2.526, 17.071], [0.809, 0.431, 17.113], [3.687, 11.292, 17.106], [2.462, 9.278, 17.384], [5.346, 7.099, 17.393], [2.432, 2.818, 17.385], [8.272, 11.526, 17.41], [8.278, 4.984, 17.4], [5.366, 0.552, 17.432], [3.12, 0.602, 18.131], [3.122, 7.102, 18.117], [0.207, 2.776, 18.091], [6.032, 11.441, 18.123], [0.225, 9.3, 18.078], [6.038, 4.904, 18.084], [1.66, 11.48, 18.771], [1.666, 4.94, 18.706], [7.474, 0.56, 18.772], [4.572, 9.246, 18.729], [7.484, 7.089, 18.745], [4.575, 2.74, 18.741], [3.906, 11.478, 19.42], [3.911, 4.96, 19.402], [1.01, 0.642, 19.424], [6.817, 9.316, 19.395], [1.014, 7.158, 19.392], [6.824, 2.798, 19.391], [2.278, 9.133, 19.758], [2.28, 2.621, 19.752], [8.076, 11.286, 19.762], [5.181, 6.932, 19.762], [8.092, 4.775, 19.757], [5.171, 0.382, 19.78], [2.826, 0.02, 20.718], [2.827, 6.565, 20.721], [8.652, 2.268, 20.709], [5.73, 10.915, 20.72], [8.637, 8.753, 20.705], [5.747, 4.409, 20.698], [1.176, 10.73, 21.072], [1.206, 4.231, 21.046], [6.988, 12.885, 21.075], [4.094, 8.538, 21.066], [7.004, 6.377, 21.075], [4.085, 1.995, 21.052], [3.421, 10.751, 21.736], [3.446, 4.219, 21.724], [0.516, 12.964, 21.722], [6.334, 8.592, 21.738], [0.531, 6.43, 21.743], [6.339, 2.049, 21.703], [1.973, 8.601, 22.375], [1.99, 2.044, 22.374], [7.777, 10.793, 22.396], [4.895, 6.394, 22.402], [7.801, 4.253, 22.393], [4.884, 12.914, 22.404], [2.626, 12.89, 23.05], [2.648, 6.404, 23.069], [8.456, 2.015, 23.028], [5.527, 10.688, 23.057], [8.45, 8.594, 23.058], [5.555, 4.158, 23.025], [1.355, 10.914, 23.419], [1.399, 4.411, 23.379], [7.191, 0.048, 23.415], [4.259, 8.719, 23.426], [7.196, 6.621, 23.416], [4.296, 2.187, 23.391], [3.699, 11.275, 24.344], [3.748, 4.776, 24.313], [0.807, 0.404, 24.341], [6.634, 9.119, 24.38], [0.84, 7.03, 24.369], [6.637, 2.55, 24.33], [2.428, 9.304, 24.75], [2.491, 2.804, 24.676], [8.256, 11.518, 24.741], [5.371, 7.145, 24.76], [8.317, 5.035, 24.691], [5.369, 0.592, 24.72], [3.107, 0.561, 25.353], [3.129, 7.108, 25.42], [0.237, 2.79, 25.317], [6.007, 11.421, 25.367], [0.195, 9.309, 25.448], [6.067, 4.931, 25.306], [1.642, 11.454, 26.004], [1.703, 4.999, 25.94], [7.462, 0.594, 26.076], [4.567, 9.193, 26.019], [7.469, 7.163, 26.031], [4.603, 2.743, 26.002], [3.9, 11.341, 26.683], [3.987, 5.018, 26.626], [1.003, 0.648, 26.668], [6.76, 9.325, 26.766], [0.997, 7.182, 26.75], [6.877, 2.923, 26.632], [2.283, 9.146, 27.145], [2.239, 2.654, 26.993], [8.064, 11.289, 27.08], [5.207, 6.992, 27.188], [8.137, 4.937, 27.037], [5.137, 0.247, 27.007]]}}, {"contact_face": "(010)", "contact_strains_percent": [4.8, -1.1], "area_angstrom2": 114.0, "formula": "Al24Ga29Ge41Ni82Sb50", "electron_barrier_eV": 0.57, "hole_barrier_eV": 0.28, "interface_energy_J_per_m2": 1.05, "k_mesh": [4, 2, 1], "largest_force_eV_per_angstrom": 0.088, "relaxation_settled": true, "thickest_mixed_layer_angstrom": 0.3, "contact_atoms": 123, "contact_atoms_over_3.6_angstrom_from_the_semiconductors": 80, "structure_from_the_learned_potential": {"lattice_angstrom": [[8.716, 0.0, 0.0], [0.0, 13.075, 0.0], [-0.646, -4.517, 38.89]], "species": ["Ni", "Ni", "Ge", "Ni", "Ni", "Ge", "Ni", "Ni", "Ni", "Ge", "Ni", "Ni", "Ni", "Ni", "Ge", "Ge", "Ni", "Ge", "Ni", "Ge", "Ni", "Ni", "Ge", "Ni", "Ge", "Ni", "Ge", "Ni", "Ge", "Ga", "Ni", "Ni", "Ni", "Ga", "Ga", "Ga", "Ga", "Sb", "Sb", "Sb", "Sb", "Sb", "Sb", "Al", "Al", "Al", "Al", "Al", "Al", "Sb", "Sb", "Sb", "Sb", "Sb", "Sb", "Ga", "Ga", "Ga", "Ga", "Ga", "Ga", "Sb", "Sb", "Sb", "Sb", "Sb", "Sb", "Al", "Al", "Al", "Al", "Al", "Al", "Sb", "Sb", "Sb", "Sb", "Sb", "Sb", "Ga", "Ga", "Ga", "Ga", "Ga", "Ga", "Sb", "Sb", "Sb", "Sb", "Sb", "Sb", "Al", "Al", "Al", "Al", "Al", "Al", "Sb", "Sb", "Sb", "Sb", "Sb", "Sb", "Ga", "Ga", "Ga", "Ga", "Ga", "Ga", "Sb", "Sb", "Sb", "Sb", "Sb", "Sb", "Al", "Al", "Al", "Al", "Al", "Al", "Sb", "Sb", "Sb", "Sb", "Sb", "Sb", "Ga", "Ga", "Ga", "Ga", "Ga", "Ga", "Ni", "Sb", "Sb", "Ni", "Ni", "Ge", "Ni", "Ge", "Ge", "Ni", "Ge", "Ni", "Ge", "Ni", "Ge", "Ni", "Ni", "Ni", "Ni", "Ni", "Ni", "Ge", "Ge", "Ge", "Ni", "Ge", "Ni", "Ni", "Ge", "Ge", "Ni", "Ni", "Ni", "Ni", "Ni", "Ni", "Ni", "Ni", "Ni", "Ni", "Ni", "Ni", "Ni", "Ni", "Ni", "Ni", "Ni", "Ni", "Ge", "Ge", "Ge", "Ge", "Ge", "Ge", "Ni", "Ni", "Ni", "Ni", "Ni", "Ni", "Ge", "Ge", "Ge", "Ge", "Ge", "Ge", "Ni", "Ni", "Ni", "Ni", "Ni", "Ni", "Ni", "Ni", "Ni", "Ni", "Ni", "Ni", "Ni", "Ni", "Ni", "Ni", "Ni", "Ni", "Ge", "Ge", "Ge", "Ge", "Ge", "Ge", "Ni", "Ni", "Ni"], "cartesian_positions_angstrom": [[6.718, 11.783, -16.829], [1.54, 11.013, -16.78], [5.943, 4.069, -16.704], [3.733, 3.148, -16.643], [5.916, 8.604, -16.646], [8.577, 9.312, -16.657], [7.153, 6.23, -16.726], [3.232, -0.097, -16.685], [7.426, 2.21, -16.742], [5.571, 0.704, -16.669], [4.314, 10.604, -16.592], [1.436, 1.87, -16.648], [1.073, 7.21, -16.64], [4.49, 6.2, -16.357], [8.79, 12.884, -16.625], [2.408, 5.15, -16.432], [0.151, 4.414, -16.292], [3.277, 8.291, -16.325], [8.455, 11.09, -15.028], [6.111, 10.49, -15.007], [5.579, 2.351, -15.0], [1.604, 9.202, -14.918], [3.37, 1.506, -14.885], [4.866, 12.46, -14.767], [2.79, 11.264, -14.838], [7.303, 0.383, -14.816], [8.581, 6.572, -14.765], [2.008, 3.461, -14.734], [8.608, 2.305, -14.756], [5.791, 7.118, -14.668], [7.539, 8.698, -14.625], [6.595, 4.829, -14.634], [1.419, 0.191, -14.676], [4.281, 4.415, -14.365], [0.144, 4.524, -13.447], [0.119, 9.755, -12.946], [8.52, 12.339, -12.966], [2.603, 8.785, -12.509], [5.987, 0.04, -12.507], [6.347, 8.604, -12.288], [2.493, 4.351, -12.251], [2.204, 0.05, -12.196], [6.526, 4.344, -12.178], [6.511, 10.937, -10.912], [2.242, 6.668, -10.879], [6.412, 2.081, -10.8], [2.239, 10.834, -10.82], [6.575, 6.527, -10.655], [2.182, 2.211, -10.675], [-0.006, 10.886, -9.307], [0.093, 6.545, -9.242], [8.64, 2.161, -9.266], [4.391, 10.897, -9.232], [4.349, 6.563, -9.208], [4.34, 2.177, -9.14], [-0.001, -0.029, -7.718], [8.714, 4.347, -7.711], [8.715, 8.739, -7.71], [4.358, -0.036, -7.671], [4.354, 4.388, -7.671], [4.362, 8.744, -7.682], [6.537, 13.075, -6.152], [6.537, 4.358, -6.152], [6.537, 8.716, -6.152], [2.179, 0.0, -6.152], [2.179, 4.358, -6.152], [2.179, 8.716, -6.152], [6.537, 10.896, -4.608], [6.537, 2.179, -4.608], [6.537, 6.537, -4.608], [2.179, 10.896, -4.608], [2.179, 2.179, -4.608], [2.179, 6.537, -4.608], [0.0, 10.896, -3.064], [8.716, 2.179, -3.064], [8.716, 6.537, -3.064], [4.358, 10.896, -3.064], [4.358, 2.179, -3.064], [4.358, 6.537, -3.064], [0.0, 0.0, -1.532], [8.716, 4.358, -1.532], [8.716, 8.716, -1.532], [4.358, 0.0, -1.532], [4.358, 4.358, -1.532], [4.358, 8.716, -1.532], [6.537, 13.075, 0.0], [6.537, 4.358, 0.0], [6.537, 8.716, 0.0], [2.179, 0.0, 0.0], [2.179, 4.358, 0.0], [2.179, 8.716, 0.0], [6.537, 10.896, 1.544], [6.537, 2.179, 1.544], [6.537, 6.537, 1.544], [2.179, 10.896, 1.544], [2.179, 2.179, 1.544], [2.179, 6.537, 1.544], [0.0, 10.896, 3.088], [8.716, 2.179, 3.088], [8.716, 6.537, 3.088], [4.358, 10.896, 3.088], [4.358, 2.179, 3.088], [4.358, 6.537, 3.088], [0.0, 0.0, 4.62], [8.716, 4.358, 4.62], [8.716, 8.716, 4.62], [4.358, 0.0, 4.62], [4.358, 4.358, 4.62], [4.358, 8.716, 4.62], [6.537, 13.075, 6.152], [6.537, 4.358, 6.152], [6.537, 8.716, 6.152], [2.179, 0.0, 6.152], [2.179, 4.358, 6.152], [2.179, 8.716, 6.152], [6.549, 10.877, 7.665], [6.5, 2.174, 7.573], [6.515, 6.557, 7.654], [2.156, 10.903, 7.762], [2.188, 2.172, 7.742], [2.24, 6.546, 7.786], [8.58, 2.25, 9.136], [4.466, 2.091, 9.198], [8.644, 6.591, 9.212], [4.437, 10.84, 9.288], [4.487, 6.671, 9.339], [8.624, 10.756, 9.308], [5.066, 4.324, 10.632], [7.936, 13.154, 10.636], [8.063, 4.46, 10.723], [4.873, 12.992, 10.896], [5.14, 8.884, 11.052], [8.319, 8.573, 11.037], [6.629, 11.105, 11.141], [2.207, 4.048, 11.169], [2.071, 0.457, 11.265], [6.568, 4.155, 12.517], [6.544, 0.252, 12.653], [2.166, 6.454, 12.684], [6.816, 9.064, 12.847], [5.42, 6.155, 12.961], [8.168, 1.984, 12.959], [3.999, 4.23, 12.953], [2.609, 10.036, 12.945], [0.36, 4.278, 12.954], [8.023, 11.257, 12.972], [4.062, 8.081, 13.008], [5.214, 2.262, 13.031], [0.928, 8.398, 13.013], [4.924, 10.897, 13.008], [7.751, 6.544, 13.096], [1.926, 2.257, 13.006], [3.842, 0.302, 13.108], [1.491, 12.044, 13.163], [2.232, 4.129, 14.616], [5.365, 12.588, 14.738], [8.108, 8.257, 14.768], [3.642, 6.128, 14.707], [7.775, 4.812, 14.791], [0.97, 6.322, 14.737], [0.733, 10.33, 14.83], [4.886, 9.367, 14.826], [2.054, 0.593, 14.801], [8.412, 12.92, 14.805], [3.219, 11.452, 14.862], [6.811, 10.736, 14.89], [3.723, 2.284, 14.859], [6.57, 1.64, 14.926], [5.514, 4.162, 14.905], [5.97, 7.303, 14.904], [2.551, 8.49, 14.948], [0.355, 2.68, 15.0], [0.937, 4.586, 16.697], [3.924, 0.298, 16.566], [6.76, 8.986, 16.741], [4.321, 7.972, 16.695], [7.276, 3.533, 16.706], [1.518, 12.301, 16.662], [1.987, 2.069, 16.803], [4.884, 10.87, 16.706], [7.74, 6.427, 16.627], [2.285, 6.712, 16.64], [5.178, 2.45, 16.68], [8.191, 11.107, 16.707], [5.348, 5.807, 16.643], [8.295, 1.372, 16.749], [2.489, 10.117, 16.683], [3.557, 4.225, 16.603], [6.59, 12.829, 16.717], [0.711, 8.5, 16.676], [3.636, 6.032, 18.466], [6.505, 1.685, 18.61], [0.783, 10.352, 18.533], [7.901, 4.859, 18.536], [2.13, 0.49, 18.575], [4.992, 9.285, 18.532], [2.281, 3.855, 18.529], [5.157, 12.676, 18.529], [8.095, 8.205, 18.531], [2.626, 8.525, 18.536], [5.498, 4.199, 18.507], [8.506, 12.896, 18.563], [0.93, 6.456, 18.52], [3.87, 2.078, 18.545], [6.743, 10.882, 18.53], [0.207, 2.691, 18.605], [3.156, 11.419, 18.546], [6.007, 7.091, 18.519], [0.925, 4.542, 20.387], [3.867, 0.256, 20.39], [6.754, 8.992, 20.293], [4.333, 7.936, 20.347], [7.189, 3.567, 20.398], [1.429, 12.375, 20.484], [2.045, 2.083, 20.424], [4.824, 10.845, 20.408], [7.741, 6.429, 20.353], [2.348, 6.652, 20.358], [5.038, 2.452, 20.476], [8.195, 11.061, 20.361], [5.389, 5.741, 20.392], [8.299, 1.39, 20.476], [2.479, 10.171, 20.44], [3.508, 4.311, 20.429], [6.642, 12.801, 20.337], [0.778, 8.495, 20.37]]}, "structure_relaxed_in_r2scan": {"lattice_angstrom": [[8.716, 0.0, 0.0], [0.0, 13.075, 0.0], [-0.619, -4.558, 38.911]], "species": ["Ni", "Ni", "Ge", "Ni", "Ni", "Ge", "Ni", "Ni", "Ni", "Ge", "Ni", "Ni", "Ni", "Ni", "Ge", "Ge", "Ni", "Ge", "Ni", "Ge", "Ni", "Ni", "Ge", "Ni", "Ge", "Ni", "Ge", "Ni", "Ge", "Ga", "Ni", "Ni", "Ni", "Ga", "Ga", "Ga", "Ga", "Sb", "Sb", "Sb", "Sb", "Sb", "Sb", "Al", "Al", "Al", "Al", "Al", "Al", "Sb", "Sb", "Sb", "Sb", "Sb", "Sb", "Ga", "Ga", "Ga", "Ga", "Ga", "Ga", "Sb", "Sb", "Sb", "Sb", "Sb", "Sb", "Al", "Al", "Al", "Al", "Al", "Al", "Sb", "Sb", "Sb", "Sb", "Sb", "Sb", "Ga", "Ga", "Ga", "Ga", "Ga", "Ga", "Sb", "Sb", "Sb", "Sb", "Sb", "Sb", "Al", "Al", "Al", "Al", "Al", "Al", "Sb", "Sb", "Sb", "Sb", "Sb", "Sb", "Ga", "Ga", "Ga", "Ga", "Ga", "Ga", "Sb", "Sb", "Sb", "Sb", "Sb", "Sb", "Al", "Al", "Al", "Al", "Al", "Al", "Sb", "Sb", "Sb", "Sb", "Sb", "Sb", "Ga", "Ga", "Ga", "Ga", "Ga", "Ga", "Ni", "Sb", "Sb", "Ni", "Ni", "Ge", "Ni", "Ge", "Ge", "Ni", "Ge", "Ni", "Ge", "Ni", "Ge", "Ni", "Ni", "Ni", "Ni", "Ni", "Ni", "Ge", "Ge", "Ge", "Ni", "Ge", "Ni", "Ni", "Ge", "Ge", "Ni", "Ni", "Ni", "Ni", "Ni", "Ni", "Ni", "Ni", "Ni", "Ni", "Ni", "Ni", "Ni", "Ni", "Ni", "Ni", "Ni", "Ni", "Ge", "Ge", "Ge", "Ge", "Ge", "Ge", "Ni", "Ni", "Ni", "Ni", "Ni", "Ni", "Ge", "Ge", "Ge", "Ge", "Ge", "Ge", "Ni", "Ni", "Ni", "Ni", "Ni", "Ni", "Ni", "Ni", "Ni", "Ni", "Ni", "Ni", "Ni", "Ni", "Ni", "Ni", "Ni", "Ni", "Ge", "Ge", "Ge", "Ge", "Ge", "Ge", "Ni", "Ni", "Ni"], "cartesian_positions_angstrom": [[6.685, 11.779, -16.819], [1.548, 11.109, -16.72], [5.901, 4.073, -16.717], [3.685, 3.281, -16.614], [5.794, 8.517, -16.645], [8.627, 9.404, -16.678], [7.088, 6.214, -16.72], [3.264, -0.062, -16.665], [7.399, 2.251, -16.721], [5.589, 0.715, -16.655], [4.209, 10.516, -16.605], [1.365, 1.903, -16.611], [0.944, 7.252, -16.598], [4.434, 6.147, -16.394], [8.737, 12.913, -16.608], [2.332, 5.236, -16.418], [0.153, 4.424, -16.37], [3.226, 8.222, -16.418], [8.354, 11.083, -15.015], [6.084, 10.333, -15.089], [5.506, 2.326, -14.979], [1.702, 9.312, -14.97], [3.277, 1.59, -14.919], [4.974, 12.372, -14.83], [2.857, 11.361, -14.78], [7.333, 0.424, -14.775], [8.555, 6.376, -14.751], [1.984, 3.575, -14.669], [8.547, 2.422, -14.713], [5.807, 6.99, -14.712], [7.645, 8.565, -14.756], [6.724, 4.642, -14.622], [1.412, 0.176, -14.686], [4.303, 4.518, -14.419], [0.161, 4.51, -13.208], [0.078, 9.732, -13.018], [8.479, 12.344, -12.958], [2.538, 8.804, -12.52], [5.916, 0.041, -12.542], [6.284, 8.58, -12.418], [2.608, 4.362, -12.213], [2.142, 0.029, -12.171], [6.459, 4.309, -12.134], [6.6, 10.928, -10.97], [2.214, 6.685, -10.884], [6.42, 2.021, -10.787], [2.289, 10.822, -10.781], [6.549, 6.567, -10.686], [2.188, 2.206, -10.666], [0.033, 10.883, -9.286], [0.067, 6.551, -9.25], [8.646, 2.158, -9.248], [4.468, 10.891, -9.246], [4.332, 6.58, -9.207], [4.344, 2.161, -9.124], [0.001, -0.033, -7.706], [8.71, 4.357, -7.709], [8.714, 8.736, -7.701], [4.368, -0.046, -7.663], [4.355, 4.392, -7.673], [4.368, 8.746, -7.674], [6.537, 13.075, -6.152], [6.537, 4.358, -6.152], [6.537, 8.716, -6.152], [2.179, 0.0, -6.152], [2.179, 4.358, -6.152], [2.179, 8.716, -6.152], [6.537, 10.896, -4.608], [6.537, 2.179, -4.608], [6.537, 6.537, -4.608], [2.179, 10.896, -4.608], [2.179, 2.179, -4.608], [2.179, 6.537, -4.608], [0.0, 10.896, -3.064], [8.716, 2.179, -3.064], [8.716, 6.537, -3.064], [4.358, 10.896, -3.064], [4.358, 2.179, -3.064], [4.358, 6.537, -3.064], [0.0, 0.0, -1.532], [8.716, 4.358, -1.532], [8.716, 8.716, -1.532], [4.358, 0.0, -1.532], [4.358, 4.358, -1.532], [4.358, 8.716, -1.532], [6.537, 13.075, 0.0], [6.537, 4.358, 0.0], [6.537, 8.716, 0.0], [2.179, 0.0, 0.0], [2.179, 4.358, 0.0], [2.179, 8.716, 0.0], [6.537, 10.896, 1.544], [6.537, 2.179, 1.544], [6.537, 6.537, 1.544], [2.179, 10.896, 1.544], [2.179, 2.179, 1.544], [2.179, 6.537, 1.544], [0.0, 10.896, 3.088], [8.716, 2.179, 3.088], [8.716, 6.537, 3.088], [4.358, 10.896, 3.088], [4.358, 2.179, 3.088], [4.358, 6.537, 3.088], [0.0, 0.0, 4.62], [8.716, 4.358, 4.62], [8.716, 8.716, 4.62], [4.358, 0.0, 4.62], [4.358, 4.358, 4.62], [4.358, 8.716, 4.62], [6.537, 13.075, 6.152], [6.537, 4.358, 6.152], [6.537, 8.716, 6.152], [2.179, 0.0, 6.152], [2.179, 4.358, 6.152], [2.179, 8.716, 6.152], [6.554, 10.878, 7.659], [6.489, 2.18, 7.578], [6.536, 6.551, 7.65], [2.144, 10.91, 7.771], [2.182, 2.171, 7.742], [2.246, 6.55, 7.784], [8.577, 2.237, 9.141], [4.455, 2.1, 9.221], [8.659, 6.548, 9.228], [4.451, 10.844, 9.288], [4.509, 6.676, 9.335], [8.62, 10.735, 9.318], [4.993, 4.32, 10.662], [7.969, 13.163, 10.656], [8.056, 4.388, 10.728], [4.842, 13.028, 10.914], [5.179, 8.881, 11.022], [8.292, 8.553, 11.0], [6.575, 11.2, 11.112], [2.181, 4.471, 11.306], [2.033, 0.302, 11.39], [6.532, 4.205, 12.523], [6.535, 0.224, 12.695], [2.202, 6.813, 12.693], [6.812, 9.062, 12.836], [5.37, 6.146, 12.978], [8.283, 1.796, 12.991], [4.019, 4.164, 13.014], [2.665, 9.993, 12.944], [0.272, 4.107, 12.941], [7.968, 11.187, 12.985], [4.205, 8.148, 13.047], [5.261, 2.254, 13.031], [0.769, 8.598, 13.044], [4.93, 10.839, 13.069], [7.708, 6.534, 13.135], [1.98, 2.275, 12.986], [3.874, 0.335, 13.158], [1.434, 11.888, 13.274], [2.186, 4.157, 14.554], [5.348, 12.54, 14.775], [8.057, 8.236, 14.837], [3.595, 6.13, 14.682], [7.813, 4.802, 14.788], [0.98, 6.368, 14.719], [0.682, 10.311, 14.966], [4.964, 9.329, 14.897], [2.062, 0.597, 14.775], [8.418, 12.953, 14.803], [3.21, 11.412, 14.904], [6.825, 10.739, 14.953], [3.733, 2.312, 14.866], [6.511, 1.612, 14.941], [5.538, 4.229, 14.943], [5.969, 7.21, 14.952], [2.582, 8.532, 14.933], [0.341, 2.652, 15.028], [0.949, 4.601, 16.669], [3.952, 0.328, 16.58], [6.806, 8.972, 16.801], [4.325, 7.978, 16.728], [7.276, 3.553, 16.722], [1.514, 12.326, 16.656], [1.931, 2.01, 16.812], [4.844, 10.797, 16.764], [7.697, 6.36, 16.677], [2.302, 6.692, 16.634], [5.173, 2.478, 16.693], [8.18, 11.147, 16.774], [5.297, 5.792, 16.69], [8.239, 1.363, 16.755], [2.444, 10.099, 16.714], [3.505, 4.213, 16.598], [6.558, 12.805, 16.746], [0.728, 8.421, 16.717], [3.595, 6.019, 18.485], [6.437, 1.63, 18.603], [0.696, 10.268, 18.576], [7.926, 4.842, 18.57], [2.154, 0.474, 18.577], [5.036, 9.234, 18.584], [2.214, 3.844, 18.521], [5.122, 12.587, 18.529], [8.096, 8.138, 18.575], [2.671, 8.582, 18.591], [5.53, 4.224, 18.528], [8.522, 12.93, 18.579], [0.961, 6.428, 18.539], [3.835, 2.126, 18.542], [6.749, 10.867, 18.582], [0.16, 2.657, 18.612], [3.085, 11.367, 18.581], [5.999, 7.019, 18.58], [0.979, 4.555, 20.443], [3.887, 0.241, 20.355], [6.801, 9.0, 20.338], [4.355, 7.904, 20.396], [7.176, 3.592, 20.448], [1.424, 12.426, 20.51], [1.972, 2.035, 20.44], [4.751, 10.776, 20.438], [7.724, 6.391, 20.4], [2.344, 6.666, 20.391], [5.044, 2.392, 20.47], [8.198, 11.106, 20.406], [5.38, 5.675, 20.469], [8.252, 1.394, 20.491], [2.428, 10.19, 20.516], [3.527, 4.233, 20.359], [6.605, 12.794, 20.34], [0.776, 8.474, 20.421]]}}, {"contact_face": "(001)", "contact_strains_percent": [5.4, -6.7], "area_angstrom2": 95.0, "formula": "Al26Ga20Ge34Ni74Sb40", "electron_barrier_eV": 0.27, "hole_barrier_eV": 0.58, "interface_energy_J_per_m2": 0.84, "depth_of_the_deepest_atom_whose_bonding_differs_from_the_bulks_angstrom": 6.2, "k_mesh": [4, 2, 1], "largest_force_eV_per_angstrom": 0.051, "relaxation_settled": true, "thickest_mixed_layer_angstrom": 2.6, "contact_atoms": 108, "contact_atoms_over_3.6_angstrom_from_the_semiconductors": 64, "structure_from_the_learned_potential": {"lattice_angstrom": [[4.358, 4.358, 0.0], [-13.075, 8.716, 0.0], [4.266, -4.818, 38.583]], "species": ["Ni", "Ni", "Ni", "Ni", "Ni", "Ge", "Ge", "Ge", "Ge", "Ge", "Ni", "Ni", "Ni", "Ni", "Ni", "Ni", "Ni", "Ni", "Ni", "Ni", "Ge", "Ge", "Ge", "Ge", "Ni", "Ni", "Al", "Al", "Al", "Al", "Al", "Ni", "Ni", "Sb", "Sb", "Sb", "Sb", "Sb", "Ni", "Ga", "Ga", "Ga", "Ga", "Ga", "Sb", "Sb", "Sb", "Sb", "Sb", "Al", "Al", "Al", "Al", "Al", "Sb", "Sb", "Sb", "Sb", "Sb", "Ga", "Ga", "Ga", "Ga", "Ga", "Sb", "Sb", "Sb", "Sb", "Sb", "Al", "Al", "Al", "Al", "Al", "Sb", "Sb", "Sb", "Sb", "Sb", "Ga", "Ga", "Ga", "Ga", "Ga", "Sb", "Sb", "Sb", "Sb", "Sb", "Al", "Al", "Al", "Al", "Al", "Sb", "Sb", "Sb", "Sb", "Sb", "Ga", "Ga", "Ga", "Ga", "Ga", "Sb", "Sb", "Sb", "Sb", "Sb", "Al", "Al", "Al", "Al", "Al", "Ni", "Ni", "Ni", "Al", "Ni", "Ni", "Ni", "Ni", "Ni", "Ni", "Ge", "Ge", "Ge", "Ge", "Ge", "Ni", "Ni", "Ni", "Ni", "Ni", "Ni", "Ni", "Ni", "Ni", "Ni", "Ge", "Ge", "Ge", "Ge", "Ge", "Ni", "Ni", "Ni", "Ni", "Ni", "Ni", "Ni", "Ni", "Ni", "Ni", "Ge", "Ge", "Ge", "Ge", "Ge", "Ni", "Ni", "Ni", "Ni", "Ni", "Ni", "Ni", "Ni", "Ni", "Ni", "Ge", "Ge", "Ge", "Ge", "Ge", "Ni", "Ni", "Ni", "Ni", "Ni", "Ni", "Ni", "Ni", "Ni", "Ni", "Ge", "Ge", "Ge", "Ge", "Ge", "Ni", "Ni", "Ni", "Ni", "Ni"], "cartesian_positions_angstrom": [[-4.288, 4.102, -14.255], [-3.74, 9.856, -14.122], [-0.598, 3.324, -14.075], [-7.156, 10.285, -14.119], [-10.44, 11.424, -13.949], [-10.97, 8.764, -13.938], [-4.064, 6.51, -13.972], [-0.339, 5.869, -13.91], [-7.838, 7.847, -13.776], [3.313, 5.111, -13.649], [-5.634, 8.359, -13.084], [-2.021, 7.511, -13.107], [-2.59, 2.515, -12.942], [0.902, 1.67, -12.372], [-9.28, 9.714, -12.6], [-6.045, 5.673, -12.827], [1.233, 4.348, -12.63], [-8.237, 12.103, -12.611], [-2.398, 5.068, -12.65], [-9.78, 7.07, -12.574], [-4.432, 4.182, -11.894], [-7.065, 9.89, -11.748], [-3.623, 9.07, -11.902], [-0.82, 3.688, -11.671], [-0.14, 6.177, -11.571], [-4.208, 6.8, -11.631], [2.781, 2.936, -11.392], [-10.879, 8.691, -11.094], [-6.568, 7.199, -11.011], [2.241, 5.653, -10.842], [-2.191, 6.421, -10.617], [-8.494, 8.647, -10.32], [4.274, 4.411, -10.194], [-9.085, 6.312, -9.718], [0.401, 2.399, -9.561], [-8.325, 10.926, -9.168], [-4.489, 6.614, -9.105], [0.172, 6.504, -9.085], [-10.73, 8.122, -8.776], [-8.631, 8.633, -7.783], [-4.362, 4.385, -7.681], [-4.343, 8.829, -7.693], [-0.033, 0.193, -7.748], [-0.009, 4.329, -7.642], [-10.896, 8.716, -6.152], [-6.537, 4.358, -6.152], [-6.537, 8.716, -6.152], [2.179, 4.358, -6.152], [-2.179, 4.358, -6.152], [-6.537, 10.896, -4.608], [-2.179, 6.537, -4.608], [-6.537, 6.537, -4.608], [-10.896, 10.896, -4.608], [-2.179, 2.179, -4.608], [-8.716, 6.537, -3.064], [0.0, 6.537, -3.064], [-4.358, 6.537, -3.064], [-8.716, 10.896, -3.064], [0.0, 2.179, -3.064], [-8.716, 8.716, -1.532], [-4.358, 4.358, -1.532], [-4.358, 8.716, -1.532], [0.0, 0.0, -1.532], [0.0, 4.358, -1.532], [-10.896, 8.716, 0.0], [-6.537, 4.358, 0.0], [-6.537, 8.716, 0.0], [2.179, 4.358, 0.0], [-2.179, 4.358, 0.0], [-6.537, 10.896, 1.544], [-2.179, 6.537, 1.544], [-6.537, 6.537, 1.544], [-10.896, 10.896, 1.544], [-2.179, 2.179, 1.544], [-8.716, 6.537, 3.088], [0.0, 6.537, 3.088], [-4.358, 6.537, 3.088], [-8.716, 10.896, 3.088], [0.0, 2.179, 3.088], [-8.716, 8.716, 4.62], [-4.358, 4.358, 4.62], [-4.358, 8.716, 4.62], [0.0, 0.0, 4.62], [0.0, 4.358, 4.62], [-10.896, 8.716, 6.152], [-6.537, 4.358, 6.152], [-6.537, 8.716, 6.152], [2.179, 4.358, 6.152], [-2.179, 4.358, 6.152], [-6.572, 10.894, 7.686], [-2.158, 6.547, 7.657], [-6.496, 6.536, 7.681], [-10.924, 10.891, 7.703], [-2.184, 2.176, 7.688], [-8.711, 6.502, 9.177], [-8.745, 10.854, 9.271], [-0.036, 2.198, 9.278], [-0.014, 6.553, 9.238], [-4.3, 6.545, 9.216], [4.214, 4.346, 10.778], [-8.781, 8.623, 10.761], [-0.064, 4.408, 10.803], [-4.229, 4.363, 10.76], [-4.326, 8.723, 10.75], [-10.962, 8.468, 12.307], [2.041, 4.333, 12.389], [-6.406, 4.891, 12.267], [-6.516, 8.534, 12.331], [-2.224, 4.51, 12.506], [-7.155, 10.636, 13.975], [-0.708, 7.142, 13.702], [-4.003, 7.53, 13.44], [-11.185, 10.764, 13.839], [-1.414, 2.154, 13.844], [-6.137, 6.697, 14.072], [-2.618, 6.002, 14.531], [0.871, 5.454, 14.663], [-9.644, 8.748, 14.724], [0.093, 0.514, 14.852], [-5.453, 9.112, 14.632], [-2.475, 8.718, 14.806], [-3.063, 3.538, 14.918], [-9.009, 10.96, 15.375], [0.308, 2.998, 15.339], [-8.249, 6.34, 15.131], [-4.7, 5.17, 15.546], [-1.131, 4.708, 15.846], [2.444, 3.889, 15.816], [-7.147, 12.078, 16.17], [-7.598, 8.548, 15.766], [-4.316, 7.422, 15.886], [-0.817, 7.107, 16.089], [-11.128, 10.085, 16.268], [-1.63, 1.845, 16.256], [-6.416, 6.438, 16.775], [-2.802, 5.801, 17.056], [-9.407, 7.272, 17.003], [0.795, 4.81, 17.212], [-8.881, 12.973, 17.329], [-5.735, 8.986, 17.118], [-2.551, 8.225, 17.188], [-3.302, 2.843, 17.435], [-9.147, 9.67, 17.434], [0.23, 2.169, 17.643], [-7.21, 10.797, 18.17], [-8.228, 5.533, 18.252], [2.338, 2.908, 18.341], [-1.336, 3.87, 18.185], [-4.815, 4.661, 18.028], [-7.603, 8.138, 18.539], [-4.414, 7.347, 18.495], [-11.163, 9.02, 18.763], [-1.74, 1.254, 18.858], [-0.788, 6.325, 18.68], [-8.865, 12.477, 19.611], [-9.645, 7.259, 19.441], [0.676, 4.498, 19.558], [-2.916, 5.564, 19.377], [-6.267, 6.267, 19.312], [-9.114, 10.065, 19.78], [-5.748, 9.249, 19.68], [0.352, 2.166, 19.97], [-3.23, 3.223, 19.772], [-2.313, 8.217, 19.59], [-7.181, 11.358, 20.782], [-8.101, 6.071, 20.729], [2.302, 3.448, 20.928], [-1.306, 4.46, 20.758], [-4.783, 5.107, 20.684], [-7.525, 8.999, 21.109], [-4.166, 8.11, 20.954], [-11.018, 9.795, 21.124], [-1.64, 2.096, 21.131], [-0.775, 7.105, 21.011], [-0.073, 0.283, 21.887], [-9.504, 8.009, 21.85], [0.742, 5.39, 21.874], [-2.844, 6.247, 21.755], [-6.09, 7.112, 21.713], [-9.094, 10.646, 22.389], [-5.545, 9.723, 22.384], [0.383, 2.807, 22.491], [-3.347, 3.715, 22.355], [-6.626, 4.435, 22.268], [-6.981, 11.453, 23.162], [-7.89, 6.336, 23.056], [2.309, 3.921, 23.28], [-1.248, 4.457, 23.121], [-4.737, 5.501, 23.09], [-7.474, 8.626, 23.466], [-4.244, 7.742, 23.376], [-11.11, 9.437, 23.43], [-1.839, 1.971, 23.46], [-0.986, 6.815, 23.351]]}, "structure_relaxed_in_r2scan": {"lattice_angstrom": [[4.358, 4.358, 0.0], [-13.075, 8.716, 0.0], [4.277, -4.841, 38.569]], "species": ["Ni", "Ni", "Ni", "Ni", "Ni", "Ge", "Ge", "Ge", "Ge", "Ge", "Ni", "Ni", "Ni", "Ni", "Ni", "Ni", "Ni", "Ni", "Ni", "Ni", "Ge", "Ge", "Ge", "Ge", "Ni", "Ni", "Al", "Al", "Al", "Al", "Al", "Ni", "Ni", "Sb", "Sb", "Sb", "Sb", "Sb", "Ni", "Ga", "Ga", "Ga", "Ga", "Ga", "Sb", "Sb", "Sb", "Sb", "Sb", "Al", "Al", "Al", "Al", "Al", "Sb", "Sb", "Sb", "Sb", "Sb", "Ga", "Ga", "Ga", "Ga", "Ga", "Sb", "Sb", "Sb", "Sb", "Sb", "Al", "Al", "Al", "Al", "Al", "Sb", "Sb", "Sb", "Sb", "Sb", "Ga", "Ga", "Ga", "Ga", "Ga", "Sb", "Sb", "Sb", "Sb", "Sb", "Al", "Al", "Al", "Al", "Al", "Sb", "Sb", "Sb", "Sb", "Sb", "Ga", "Ga", "Ga", "Ga", "Ga", "Sb", "Sb", "Sb", "Sb", "Sb", "Al", "Al", "Al", "Al", "Al", "Ni", "Ni", "Ni", "Al", "Ni", "Ni", "Ni", "Ni", "Ni", "Ni", "Ge", "Ge", "Ge", "Ge", "Ge", "Ni", "Ni", "Ni", "Ni", "Ni", "Ni", "Ni", "Ni", "Ni", "Ni", "Ge", "Ge", "Ge", "Ge", "Ge", "Ni", "Ni", "Ni", "Ni", "Ni", "Ni", "Ni", "Ni", "Ni", "Ni", "Ge", "Ge", "Ge", "Ge", "Ge", "Ni", "Ni", "Ni", "Ni", "Ni", "Ni", "Ni", "Ni", "Ni", "Ni", "Ge", "Ge", "Ge", "Ge", "Ge", "Ni", "Ni", "Ni", "Ni", "Ni", "Ni", "Ni", "Ni", "Ni", "Ni", "Ge", "Ge", "Ge", "Ge", "Ge", "Ni", "Ni", "Ni", "Ni", "Ni"], "cartesian_positions_angstrom": [[-4.29, 4.086, -14.238], [-3.766, 9.918, -14.12], [-0.602, 3.347, -14.069], [-7.18, 10.283, -14.1], [-10.398, 11.482, -13.915], [-10.973, 8.804, -13.932], [-4.092, 6.505, -13.968], [-0.349, 5.866, -13.887], [-7.872, 7.897, -13.776], [3.346, 5.122, -13.597], [-5.631, 8.368, -13.116], [-2.019, 7.488, -13.136], [-2.578, 2.498, -12.938], [0.943, 1.674, -12.388], [-9.29, 9.74, -12.572], [-6.042, 5.655, -12.821], [1.212, 4.357, -12.608], [-8.185, 12.097, -12.58], [-2.432, 5.064, -12.61], [-9.795, 7.097, -12.585], [-4.458, 4.173, -11.889], [-7.042, 9.872, -11.741], [-3.628, 9.084, -11.91], [-0.832, 3.681, -11.67], [-0.148, 6.187, -11.54], [-4.21, 6.817, -11.624], [2.797, 2.967, -11.371], [-10.861, 8.709, -11.065], [-6.57, 7.203, -11.025], [2.236, 5.633, -10.819], [-2.209, 6.392, -10.586], [-8.492, 8.657, -10.306], [4.297, 4.429, -10.156], [-9.118, 6.31, -9.74], [0.473, 2.405, -9.618], [-8.333, 10.923, -9.159], [-4.506, 6.64, -9.089], [0.183, 6.49, -9.064], [-10.727, 8.101, -8.754], [-8.642, 8.649, -7.776], [-4.363, 4.393, -7.673], [-4.333, 8.868, -7.69], [-0.017, 0.188, -7.733], [-0.01, 4.287, -7.639], [-10.896, 8.716, -6.152], [-6.537, 4.358, -6.152], [-6.537, 8.716, -6.152], [2.179, 4.358, -6.152], [-2.179, 4.358, -6.152], [-6.537, 10.896, -4.608], [-2.179, 6.537, -4.608], [-6.537, 6.537, -4.608], [-10.896, 10.896, -4.608], [-2.179, 2.179, -4.608], [-8.716, 6.537, -3.064], [0.0, 6.537, -3.064], [-4.358, 6.537, -3.064], [-8.716, 10.896, -3.064], [0.0, 2.179, -3.064], [-8.716, 8.716, -1.532], [-4.358, 4.358, -1.532], [-4.358, 8.716, -1.532], [0.0, 0.0, -1.532], [0.0, 4.358, -1.532], [-10.896, 8.716, 0.0], [-6.537, 4.358, 0.0], [-6.537, 8.716, 0.0], [2.179, 4.358, 0.0], [-2.179, 4.358, 0.0], [-6.537, 10.896, 1.544], [-2.179, 6.537, 1.544], [-6.537, 6.537, 1.544], [-10.896, 10.896, 1.544], [-2.179, 2.179, 1.544], [-8.716, 6.537, 3.088], [0.0, 6.537, 3.088], [-4.358, 6.537, 3.088], [-8.716, 10.896, 3.088], [0.0, 2.179, 3.088], [-8.716, 8.716, 4.62], [-4.358, 4.358, 4.62], [-4.358, 8.716, 4.62], [0.0, 0.0, 4.62], [0.0, 4.358, 4.62], [-10.896, 8.716, 6.152], [-6.537, 4.358, 6.152], [-6.537, 8.716, 6.152], [2.179, 4.358, 6.152], [-2.179, 4.358, 6.152], [-6.57, 10.892, 7.693], [-2.158, 6.544, 7.673], [-6.5, 6.534, 7.692], [-10.929, 10.891, 7.715], [-2.181, 2.178, 7.701], [-8.712, 6.503, 9.183], [-8.747, 10.861, 9.265], [-0.038, 2.21, 9.283], [-0.01, 6.55, 9.24], [-4.302, 6.518, 9.228], [4.186, 4.352, 10.783], [-8.809, 8.636, 10.764], [-0.069, 4.418, 10.825], [-4.24, 4.337, 10.796], [-4.342, 8.708, 10.744], [-10.997, 8.46, 12.31], [2.035, 4.318, 12.416], [-6.428, 4.932, 12.257], [-6.526, 8.536, 12.308], [-2.224, 4.489, 12.523], [-7.163, 10.619, 13.967], [-0.655, 7.162, 13.716], [-4.01, 7.504, 13.411], [-11.182, 10.757, 13.849], [-1.399, 2.162, 13.85], [-6.149, 6.705, 14.069], [-2.595, 6.027, 14.498], [0.881, 5.447, 14.662], [-9.673, 8.714, 14.739], [0.091, 0.511, 14.863], [-5.475, 9.074, 14.596], [-2.443, 8.698, 14.747], [-3.046, 3.55, 14.983], [-9.008, 10.916, 15.359], [0.302, 2.991, 15.352], [-8.281, 6.315, 15.144], [-4.694, 5.184, 15.558], [-1.112, 4.726, 15.834], [2.452, 3.862, 15.812], [-7.155, 12.068, 16.18], [-7.614, 8.535, 15.758], [-4.32, 7.442, 15.855], [-0.819, 7.128, 16.105], [-11.134, 10.077, 16.273], [-1.623, 1.829, 16.27], [-6.431, 6.451, 16.758], [-2.804, 5.808, 17.026], [-9.402, 7.294, 17.031], [0.813, 4.773, 17.215], [-8.886, 12.981, 17.334], [-5.768, 9.014, 17.11], [-2.573, 8.242, 17.162], [-3.304, 2.811, 17.446], [-9.158, 9.685, 17.454], [0.235, 2.169, 17.656], [-7.216, 10.802, 18.163], [-8.235, 5.521, 18.235], [2.352, 2.886, 18.333], [-1.348, 3.864, 18.15], [-4.82, 4.651, 17.989], [-7.604, 8.139, 18.598], [-4.435, 7.351, 18.49], [-11.167, 9.028, 18.8], [-1.747, 1.251, 18.897], [-0.771, 6.297, 18.708], [-8.88, 12.48, 19.61], [-9.658, 7.285, 19.451], [0.673, 4.459, 19.545], [-2.93, 5.555, 19.334], [-6.268, 6.232, 19.282], [-9.115, 10.062, 19.81], [-5.75, 9.279, 19.686], [0.352, 2.138, 19.99], [-3.226, 3.216, 19.778], [-2.302, 8.174, 19.574], [-7.178, 11.402, 20.777], [-8.089, 6.144, 20.712], [2.297, 3.45, 20.941], [-1.309, 4.484, 20.737], [-4.782, 5.111, 20.67], [-7.504, 9.036, 21.133], [-4.143, 8.184, 20.941], [-11.02, 9.799, 21.153], [-1.626, 2.121, 21.148], [-0.758, 7.118, 21.019], [-0.072, 0.272, 21.879], [-9.482, 8.04, 21.859], [0.755, 5.394, 21.832], [-2.858, 6.292, 21.664], [-6.061, 7.157, 21.64], [-9.092, 10.65, 22.42], [-5.503, 9.774, 22.41], [0.382, 2.822, 22.543], [-3.349, 3.752, 22.377], [-6.621, 4.486, 22.278], [-6.975, 11.447, 23.154], [-7.839, 6.386, 23.054], [2.316, 3.952, 23.3], [-1.242, 4.489, 23.102], [-4.723, 5.553, 23.063], [-7.427, 8.67, 23.487], [-4.229, 7.782, 23.361], [-11.106, 9.422, 23.453], [-1.858, 2.006, 23.456], [-1.013, 6.838, 23.337]]}}], "notes_on_the_results": {"notes": ["in 1 of its 4 cells the two crystals have mixed, so the interface isn't abrupt: the barrier there is that of the mixed layer found, and not of the contact's own crystal and face, and the interface energy includes the heat of that reaction, as far as this thin cell and short search let it go", "the search could add or remove atoms at the chemical potentials given, as if from a reservoir, and the interface energy includes what that gained; had the two crystals been their only source, with pure elements left over or the alloy's proportions shifted, the same cells would give 1.06 J/m², or less if those elements reacted in turn", "along (001) this ordered alloy is a stack of pure planes, and the search tried only three of each face's four endings, so which parent compound's layer meets the contact, and a surplus of up to a plane, may come from that limit or from only a slight preference"]}, "run_times": ["structure search with the learned potential PET-MAD, 4 runs (194 to 273 atoms): 1,263 to 2,106 s each on 16 vCPUs (AMD EPYC).", "r²SCAN relaxation in our DFT code, 3 runs (226 to 273 atoms): 423 to 636 s each on 60 vCPUs (Intel Xeon).", "r²SCAN single point in our DFT code (259 atoms): 1,263 s on 60 vCPUs (AMD EPYC).", "r²SCAN single point in our DFT code, 3 runs (194 to 273 atoms): 162 to 631 s each on 60 vCPUs (AMD EPYC, Intel Xeon).", "r²SCAN relaxation in our DFT code (194 atoms): 389 s on 16 vCPUs (AMD EPYC)."]}